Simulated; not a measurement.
{"series": "XPS shifts: added H atoms in amorphous InGaZnO₄ of low density (4.75 g/cm³)", "what_changes": "the site", "about": "These values are gathered from the members' own records, and the series may have further members that aren't given here. A pair of members is compared in the methods that have both. The methods disagree on it if two put it in opposite orders, each by more than any stated margin, and it's otherwise too close to tell if one is within that margin. Signs are counted likewise. A percentage is null where the mean size is within the margin. Agreement between methods doesn't show that they're right.", "quantities": [{"quantity": "the change from the perfect film in the mean initial-state shift of the O within 4 Å of the defect at charge −1, in eV", "methods_and_checks": ["Plane-wave PAW DFT in VASP 6.6.1, with the potentials In_d, Ga_d_GW, Zn, O and H, at 450 eV, in a periodic amorphous cell of about 72 metal atoms, made self-consistent at the one k-point (¼, ¼, ¼). Each run begins with a rough one in PBEsol, which in a charged cell gives a BRMIX warning, as it starts from neutral atoms. Every run is a single point at a structure that r²SCAN relaxed in our DFT code, in a cell that a learned potential had quenched. A defect's structure is a minimum from a search about one site. It needn't be the lowest there, nor its charge the stable one. The cell has one defect for about 100 O, and a uniform background cancels any charge. Its O are matched to the perfect film's by the least movement, which also names any vacant site, and a distance from the defect is from the nearest of that site and its H. r²SCAN and LAK are meta-GGAs, and HSE06 is a screened hybrid. A shift is a core electron's binding energy, as XPS sees it, less its element's mean in the perfect cell. An initial-state shift has no hole, and is that of the depth of r²SCAN's 1s level, for the metals too. A shift with the hole comes from the cost in total energy of taking an electron from one atom's O 1s, In 3d, Ga 2p or Zn 2p shell and out of the cell, while the valence electrons relax, without spin, and the atoms and the other core electrons are held. That cost less the 1s level's depth is set against its mean over eight O, or two atoms of that metal, drawn at random from the perfect cell, and the difference is added to the initial-state shift. A defect's cell is aligned with the perfect one on the levels of the half of the atoms that lie furthest from the defect. The atoms described are any hydroxyl's O, the nearest metal to any H on metal and, where electrons are trapped, the nearby metal or pair of metals whose spheres gain most s electrons in r²SCAN. Beside an H, those must also match the metals that hold the electrons in our DFT code. If that leaves no O or no metal, the most changed one is added, which is that within 4 Å whose 1s level the defect moves most, up or down. In, Ga and Zn count as bonded to O within 2.65, 2.35 and 2.5 Å, and to H within 2.45, 2.2 and 2.25, and H to O within 1.3. An initial-state shift can have the wrong sign beside a defect: in our first 450 or so defects, r²SCAN's hole added 0.4 to 1.0 eV at a hydroxyl, and took 0.3 to 1.0 eV from a metal with trapped electrons, 0.2 ± 0.1 from a hydride's metal and 0.1 ± 0.2 from an O beside a vacancy. Beside a charged defect that was alone, with no free carriers, the shifts would be roughly 0.2 eV higher for each positive charge and lower for each negative one, which can be 100% of them, and that isn't added. The few drawn atoms leave the zero of the shifts with a hole unsure by about 0.04 eV, or 8% of a shift of 0.5 eV. In five defects' cells, a cutoff of 600 eV or four k-points moved r²SCAN's shifts by at most 0.01 eV, or 2% of their mean size. Between gases, such shifts were within about 5% of those of PySCF with all electrons, though each metal had only two or three gases. No larger cell was tried, and no second code has repeated a film. Against hydroxyls' measured O 1s shifts in eight crystalline hydroxides and oxyhydroxides, r²SCAN's were 14% (0.16 eV) off on average, mostly too small, which passes our bar of 25%. LAK's and HSE06's were 12% off. In amorphous InGaZnO₄, ZnGa₂O₄ and ZnAl₂O₄, seven separations of O 1s from a metal's line, less the same in that metal's own oxide, were 92% (0.23 eV) off in r²SCAN, which misses that bar, though the sources themselves scatter by 0.1 to 0.3 eV. The shifts of metal–metal bonds in GaSe and InSe had the right sign and were 33% too small, but are too few for a test. No shift at a vacancy or a hydride was checked."], "members": [{"member": "cell 1, site 100", "note": "Its form is of a sort that usually isn't the lowest at this charge.", "r²SCAN": -0.19}, {"member": "cell 1, site 143", "note": "Its form is of a sort that usually isn't the lowest at this charge.", "r²SCAN": -0.11}, {"member": "cell 1, site 149", "note": "Its form is of a sort that usually isn't the lowest at this charge.", "r²SCAN": -0.22}, {"member": "cell 1, site 164", "note": "Its form is of a sort that usually isn't the lowest at this charge.", "r²SCAN": -0.14}, {"member": "cell 2, site 107", "note": "Its form leaves a lasting rearrangement of the film. Its form is of a sort that usually isn't the lowest at this charge.", "r²SCAN": -0.21}, {"member": "cell 2, site 110", "note": "Its form leaves a lasting rearrangement of the film. Its form is of a sort that usually isn't the lowest at this charge.", "r²SCAN": -0.3}, {"member": "cell 2, site 127", "note": "Its form is of a sort that usually isn't the lowest at this charge.", "r²SCAN": 0.15}, {"member": "cell 2, site 135", "note": "Its form is of a sort that usually isn't the lowest at this charge.", "r²SCAN": -0.24}, {"member": "cell 3, site 119", "note": "Its form is of a sort that usually isn't the lowest at this charge.", "r²SCAN": -0.12}, {"member": "cell 3, site 133", "note": "Its form leaves a lasting rearrangement of the film. Its form is of a sort that usually isn't the lowest at this charge.", "r²SCAN": -0.19}, {"member": "cell 3, site 135", "note": "Its form is of a sort that usually isn't the lowest at this charge.", "r²SCAN": -0.17}, {"member": "cell 3, site 92", "note": "Its form leaves a lasting rearrangement of the film. Its form is of a sort that usually isn't the lowest at this charge.", "r²SCAN": -0.05}, {"member": "cell 4, site 149", "note": "Its form is of a sort that usually isn't the lowest at this charge.", "r²SCAN": -0.1}, {"member": "cell 4, site 166", "note": "Its form leaves a lasting rearrangement of the film. Its form lies over another that a wider search found at its site. Its form is of a sort that usually isn't the lowest at this charge.", "r²SCAN": -0.1}, {"member": "cell 4, site 78", "note": "Its form is of a sort that usually isn't the lowest at this charge.", "r²SCAN": -0.14}, {"member": "cell 4, site 97", "note": "Its form is of a sort that usually isn't the lowest at this charge.", "r²SCAN": -0.18}, {"member": "cell 5, site 103", "note": "Its form is of a sort that usually isn't the lowest at this charge.", "r²SCAN": -0.32}, {"member": "cell 5, site 116", "note": "Its form is of a sort that usually isn't the lowest at this charge.", "r²SCAN": -0.09}, {"member": "cell 5, site 150", "note": "Its form is of a sort that usually isn't the lowest at this charge. Its form relaxes to another structure in HSE06.", "r²SCAN": -0.34}, {"member": "cell 5, site 161", "note": "Its form is of a sort that usually isn't the lowest at this charge.", "r²SCAN": -0.21}, {"member": "cell 6, site 102", "note": "Its form leaves a lasting rearrangement of the film. Its form is of a sort that usually isn't the lowest at this charge. Its form relaxes to another structure in HSE06.", "r²SCAN": -0.12}, {"member": "cell 6, site 152", "note": "Its form is of a sort that usually isn't the lowest at this charge.", "r²SCAN": -0.19}, {"member": "cell 6, site 164", "note": "Its form is of a sort that usually isn't the lowest at this charge.", "r²SCAN": -0.17}, {"member": "cell 6, site 84", "note": "Its form leaves a lasting rearrangement of the film. Its form is of a sort that usually isn't the lowest at this charge.", "r²SCAN": -0.12}, {"member": "cell 7, site 124", "note": "Its form leaves a lasting rearrangement of the film. Its form is of a sort that usually isn't the lowest at this charge.", "r²SCAN": -0.11}, {"member": "cell 7, site 130", "note": "Its form is of a sort that usually isn't the lowest at this charge."}, {"member": "cell 7, site 148", "note": "Its form is of a sort that usually isn't the lowest at this charge.", "r²SCAN": -0.49}, {"member": "cell 7, site 149", "note": "Its form is of a sort that usually isn't the lowest at this charge.", "r²SCAN": -0.35}, {"member": "cell 8, site 114", "note": "Its form leaves a lasting rearrangement of the film. Its form is of a sort that usually isn't the lowest at this charge.", "r²SCAN": -0.24}, {"member": "cell 8, site 141", "note": "Its form is of a sort that usually isn't the lowest at this charge.", "r²SCAN": -0.27}, {"member": "cell 8, site 152", "note": "Its form is of a sort that usually isn't the lowest at this charge.", "r²SCAN": -0.42}, {"member": "cell 8, site 99", "note": "Its form is of a sort that usually isn't the lowest at this charge.", "r²SCAN": -0.2}]}, {"quantity": "the change from the perfect film in the number of the cell's O with an initial-state shift of over +0.8 eV at charge −1", "methods_and_checks": ["Plane-wave PAW DFT in VASP 6.6.1, with the potentials In_d, Ga_d_GW, Zn, O and H, at 450 eV, in a periodic amorphous cell of about 72 metal atoms, made self-consistent at the one k-point (¼, ¼, ¼). Each run begins with a rough one in PBEsol, which in a charged cell gives a BRMIX warning, as it starts from neutral atoms. Every run is a single point at a structure that r²SCAN relaxed in our DFT code, in a cell that a learned potential had quenched. A defect's structure is a minimum from a search about one site. It needn't be the lowest there, nor its charge the stable one. The cell has one defect for about 100 O, and a uniform background cancels any charge. Its O are matched to the perfect film's by the least movement, which also names any vacant site, and a distance from the defect is from the nearest of that site and its H. r²SCAN and LAK are meta-GGAs, and HSE06 is a screened hybrid. A shift is a core electron's binding energy, as XPS sees it, less its element's mean in the perfect cell. An initial-state shift has no hole, and is that of the depth of r²SCAN's 1s level, for the metals too. A shift with the hole comes from the cost in total energy of taking an electron from one atom's O 1s, In 3d, Ga 2p or Zn 2p shell and out of the cell, while the valence electrons relax, without spin, and the atoms and the other core electrons are held. That cost less the 1s level's depth is set against its mean over eight O, or two atoms of that metal, drawn at random from the perfect cell, and the difference is added to the initial-state shift. A defect's cell is aligned with the perfect one on the levels of the half of the atoms that lie furthest from the defect. The atoms described are any hydroxyl's O, the nearest metal to any H on metal and, where electrons are trapped, the nearby metal or pair of metals whose spheres gain most s electrons in r²SCAN. Beside an H, those must also match the metals that hold the electrons in our DFT code. If that leaves no O or no metal, the most changed one is added, which is that within 4 Å whose 1s level the defect moves most, up or down. In, Ga and Zn count as bonded to O within 2.65, 2.35 and 2.5 Å, and to H within 2.45, 2.2 and 2.25, and H to O within 1.3. An initial-state shift can have the wrong sign beside a defect: in our first 450 or so defects, r²SCAN's hole added 0.4 to 1.0 eV at a hydroxyl, and took 0.3 to 1.0 eV from a metal with trapped electrons, 0.2 ± 0.1 from a hydride's metal and 0.1 ± 0.2 from an O beside a vacancy. Beside a charged defect that was alone, with no free carriers, the shifts would be roughly 0.2 eV higher for each positive charge and lower for each negative one, which can be 100% of them, and that isn't added. The few drawn atoms leave the zero of the shifts with a hole unsure by about 0.04 eV, or 8% of a shift of 0.5 eV. In five defects' cells, a cutoff of 600 eV or four k-points moved r²SCAN's shifts by at most 0.01 eV, or 2% of their mean size. Between gases, such shifts were within about 5% of those of PySCF with all electrons, though each metal had only two or three gases. No larger cell was tried, and no second code has repeated a film. Against hydroxyls' measured O 1s shifts in eight crystalline hydroxides and oxyhydroxides, r²SCAN's were 14% (0.16 eV) off on average, mostly too small, which passes our bar of 25%. LAK's and HSE06's were 12% off. In amorphous InGaZnO₄, ZnGa₂O₄ and ZnAl₂O₄, seven separations of O 1s from a metal's line, less the same in that metal's own oxide, were 92% (0.23 eV) off in r²SCAN, which misses that bar, though the sources themselves scatter by 0.1 to 0.3 eV. The shifts of metal–metal bonds in GaSe and InSe had the right sign and were 33% too small, but are too few for a test. No shift at a vacancy or a hydride was checked."], "members": [{"member": "cell 1, site 100", "note": "Its form is of a sort that usually isn't the lowest at this charge.", "r²SCAN": 1.0}, {"member": "cell 1, site 143", "note": "Its form is of a sort that usually isn't the lowest at this charge.", "r²SCAN": -1.0}, {"member": "cell 1, site 149", "note": "Its form is of a sort that usually isn't the lowest at this charge.", "r²SCAN": 2.0}, {"member": "cell 1, site 164", "note": "Its form is of a sort that usually isn't the lowest at this charge.", "r²SCAN": 1.0}, {"member": "cell 2, site 107", "note": "Its form leaves a lasting rearrangement of the film. Its form is of a sort that usually isn't the lowest at this charge.", "r²SCAN": 0.0}, {"member": "cell 2, site 110", "note": "Its form leaves a lasting rearrangement of the film. Its form is of a sort that usually isn't the lowest at this charge.", "r²SCAN": -2.0}, {"member": "cell 2, site 127", "note": "Its form is of a sort that usually isn't the lowest at this charge.", "r²SCAN": -1.0}, {"member": "cell 2, site 135", "note": "Its form is of a sort that usually isn't the lowest at this charge.", "r²SCAN": -2.0}, {"member": "cell 3, site 119", "note": "Its form is of a sort that usually isn't the lowest at this charge.", "r²SCAN": -1.0}, {"member": "cell 3, site 133", "note": "Its form leaves a lasting rearrangement of the film. Its form is of a sort that usually isn't the lowest at this charge.", "r²SCAN": 0.0}, {"member": "cell 3, site 135", "note": "Its form is of a sort that usually isn't the lowest at this charge.", "r²SCAN": 0.0}, {"member": "cell 3, site 92", "note": "Its form leaves a lasting rearrangement of the film. Its form is of a sort that usually isn't the lowest at this charge.", "r²SCAN": -1.0}, {"member": "cell 4, site 149", "note": "Its form is of a sort that usually isn't the lowest at this charge.", "r²SCAN": -1.0}, {"member": "cell 4, site 166", "note": "Its form leaves a lasting rearrangement of the film. Its form lies over another that a wider search found at its site. Its form is of a sort that usually isn't the lowest at this charge.", "r²SCAN": 0.0}, {"member": "cell 4, site 78", "note": "Its form is of a sort that usually isn't the lowest at this charge.", "r²SCAN": 0.0}, {"member": "cell 4, site 97", "note": "Its form is of a sort that usually isn't the lowest at this charge.", "r²SCAN": -1.0}, {"member": "cell 5, site 103", "note": "Its form is of a sort that usually isn't the lowest at this charge.", "r²SCAN": -1.0}, {"member": "cell 5, site 116", "note": "Its form is of a sort that usually isn't the lowest at this charge.", "r²SCAN": -1.0}, {"member": "cell 5, site 150", "note": "Its form is of a sort that usually isn't the lowest at this charge. Its form relaxes to another structure in HSE06.", "r²SCAN": -1.0}, {"member": "cell 5, site 161", "note": "Its form is of a sort that usually isn't the lowest at this charge.", "r²SCAN": -1.0}, {"member": "cell 6, site 102", "note": "Its form leaves a lasting rearrangement of the film. Its form is of a sort that usually isn't the lowest at this charge. Its form relaxes to another structure in HSE06.", "r²SCAN": -1.0}, {"member": "cell 6, site 152", "note": "Its form is of a sort that usually isn't the lowest at this charge.", "r²SCAN": 1.0}, {"member": "cell 6, site 164", "note": "Its form is of a sort that usually isn't the lowest at this charge.", "r²SCAN": 0.0}, {"member": "cell 6, site 84", "note": "Its form leaves a lasting rearrangement of the film. Its form is of a sort that usually isn't the lowest at this charge.", "r²SCAN": 0.0}, {"member": "cell 7, site 124", "note": "Its form leaves a lasting rearrangement of the film. Its form is of a sort that usually isn't the lowest at this charge.", "r²SCAN": 1.0}, {"member": "cell 7, site 130", "note": "Its form is of a sort that usually isn't the lowest at this charge.", "r²SCAN": 0.0}, {"member": "cell 7, site 148", "note": "Its form is of a sort that usually isn't the lowest at this charge.", "r²SCAN": 0.0}, {"member": "cell 7, site 149", "note": "Its form is of a sort that usually isn't the lowest at this charge.", "r²SCAN": 0.0}, {"member": "cell 8, site 114", "note": "Its form leaves a lasting rearrangement of the film. Its form is of a sort that usually isn't the lowest at this charge.", "r²SCAN": 0.0}, {"member": "cell 8, site 141", "note": "Its form is of a sort that usually isn't the lowest at this charge.", "r²SCAN": 0.0}, {"member": "cell 8, site 152", "note": "Its form is of a sort that usually isn't the lowest at this charge.", "r²SCAN": 0.0}, {"member": "cell 8, site 99", "note": "Its form is of a sort that usually isn't the lowest at this charge.", "r²SCAN": 0.0}]}, {"quantity": "the change from the perfect film in the mean initial-state shift of the O other than a hydroxyl's within 4 Å of the defect at charge −1 (with two electrons trapped on metals), in eV", "methods_and_checks": ["Plane-wave PAW DFT in VASP 6.6.1, with the potentials In_d, Ga_d_GW, Zn, O and H, at 450 eV, in a periodic amorphous cell of about 72 metal atoms, made self-consistent at the one k-point (¼, ¼, ¼). Each run begins with a rough one in PBEsol, which in a charged cell gives a BRMIX warning, as it starts from neutral atoms. Every run is a single point at a structure that r²SCAN relaxed in our DFT code, in a cell that a learned potential had quenched. A defect's structure is a minimum from a search about one site. It needn't be the lowest there, nor its charge the stable one. The cell has one defect for about 100 O, and a uniform background cancels any charge. Its O are matched to the perfect film's by the least movement, which also names any vacant site, and a distance from the defect is from the nearest of that site and its H. r²SCAN and LAK are meta-GGAs, and HSE06 is a screened hybrid. A shift is a core electron's binding energy, as XPS sees it, less its element's mean in the perfect cell. An initial-state shift has no hole, and is that of the depth of r²SCAN's 1s level, for the metals too. A shift with the hole comes from the cost in total energy of taking an electron from one atom's O 1s, In 3d, Ga 2p or Zn 2p shell and out of the cell, while the valence electrons relax, without spin, and the atoms and the other core electrons are held. That cost less the 1s level's depth is set against its mean over eight O, or two atoms of that metal, drawn at random from the perfect cell, and the difference is added to the initial-state shift. A defect's cell is aligned with the perfect one on the levels of the half of the atoms that lie furthest from the defect. The atoms described are any hydroxyl's O, the nearest metal to any H on metal and, where electrons are trapped, the nearby metal or pair of metals whose spheres gain most s electrons in r²SCAN. Beside an H, those must also match the metals that hold the electrons in our DFT code. If that leaves no O or no metal, the most changed one is added, which is that within 4 Å whose 1s level the defect moves most, up or down. In, Ga and Zn count as bonded to O within 2.65, 2.35 and 2.5 Å, and to H within 2.45, 2.2 and 2.25, and H to O within 1.3. An initial-state shift can have the wrong sign beside a defect: in our first 450 or so defects, r²SCAN's hole added 0.4 to 1.0 eV at a hydroxyl, and took 0.3 to 1.0 eV from a metal with trapped electrons, 0.2 ± 0.1 from a hydride's metal and 0.1 ± 0.2 from an O beside a vacancy. Beside a charged defect that was alone, with no free carriers, the shifts would be roughly 0.2 eV higher for each positive charge and lower for each negative one, which can be 100% of them, and that isn't added. The few drawn atoms leave the zero of the shifts with a hole unsure by about 0.04 eV, or 8% of a shift of 0.5 eV. In five defects' cells, a cutoff of 600 eV or four k-points moved r²SCAN's shifts by at most 0.01 eV, or 2% of their mean size. Between gases, such shifts were within about 5% of those of PySCF with all electrons, though each metal had only two or three gases. No larger cell was tried, and no second code has repeated a film. Against hydroxyls' measured O 1s shifts in eight crystalline hydroxides and oxyhydroxides, r²SCAN's were 14% (0.16 eV) off on average, mostly too small, which passes our bar of 25%. LAK's and HSE06's were 12% off. In amorphous InGaZnO₄, ZnGa₂O₄ and ZnAl₂O₄, seven separations of O 1s from a metal's line, less the same in that metal's own oxide, were 92% (0.23 eV) off in r²SCAN, which misses that bar, though the sources themselves scatter by 0.1 to 0.3 eV. The shifts of metal–metal bonds in GaSe and InSe had the right sign and were 33% too small, but are too few for a test. No shift at a vacancy or a hydride was checked."], "members": [{"member": "cell 1, site 100", "note": "Its form leaves a lasting rearrangement of the film. Its form is of a sort that in HSE06 is almost never as stable as charge +1, except in Ga-rich films with no In.", "r²SCAN": -0.12}, {"member": "cell 1, site 143", "note": "Its form leaves a lasting rearrangement of the film. Its form is of a sort that in HSE06 is almost never as stable as charge +1, except in Ga-rich films with no In.", "r²SCAN": 0.1}, {"member": "cell 1, site 149", "note": "Its form is shallow in r²SCAN, and may ionise in a larger cell. Its form is of a sort that in HSE06 is almost never as stable as charge +1, except in Ga-rich films with no In."}, {"member": "cell 1, site 164", "note": "Its form is of a sort that in HSE06 is almost never as stable as charge +1, except in Ga-rich films with no In.", "r²SCAN": -0.17}, {"member": "cell 2, site 107", "note": "Its form is shallow in r²SCAN, and may ionise in a larger cell. Its form is of a sort that in HSE06 is almost never as stable as charge +1, except in Ga-rich films with no In.", "r²SCAN": -0.16}, {"member": "cell 2, site 110", "note": "Its form is shallow in r²SCAN, and may ionise in a larger cell. Its form leaves a lasting rearrangement of the film. Its form is of a sort that in HSE06 is almost never as stable as charge +1, except in Ga-rich films with no In.", "r²SCAN": -0.28}, {"member": "cell 2, site 127", "note": "Its form is shallow in r²SCAN, and may ionise in a larger cell. Its form lies over another that a wider search found at its site. Its form is of a sort that in HSE06 is almost never as stable as charge +1, except in Ga-rich films with no In.", "r²SCAN": -0.21}, {"member": "cell 2, site 135", "note": "Its form is of a sort that in HSE06 is almost never as stable as charge +1, except in Ga-rich films with no In.", "r²SCAN": -0.33}, {"member": "cell 3, site 119", "note": "Its form is shallow in r²SCAN, and may ionise in a larger cell. Its form is of a sort that in HSE06 is almost never as stable as charge +1, except in Ga-rich films with no In.", "r²SCAN": 0.01}, {"member": "cell 3, site 133", "note": "Its form is shallow in r²SCAN, and may ionise in a larger cell. Its form leaves a lasting rearrangement of the film. Its form is of a sort that in HSE06 is almost never as stable as charge +1, except in Ga-rich films with no In.", "r²SCAN": 0.01}, {"member": "cell 3, site 135", "note": "Its form is shallow in r²SCAN, and may ionise in a larger cell. Its form is of a sort that in HSE06 is almost never as stable as charge +1, except in Ga-rich films with no In.", "r²SCAN": -0.08}, {"member": "cell 3, site 92", "note": "Its form is shallow in r²SCAN, and may ionise in a larger cell. Its form lies over another that a wider search found at its site. Its form is of a sort that in HSE06 is almost never as stable as charge +1, except in Ga-rich films with no In.", "r²SCAN": -0.04}, {"member": "cell 3, site 92, from a search of the whole cell", "note": "Its form leaves a lasting rearrangement of the film. Its form is of a sort that in HSE06 is almost never as stable as charge +1, except in Ga-rich films with no In. Its form relaxes to another structure in HSE06.", "r²SCAN": 0.05}, {"member": "cell 4, site 149", "note": "Its form leaves a lasting rearrangement of the film. Its form lies over another that a wider search found at its site. Its form is of a sort that in HSE06 is almost never as stable as charge +1, except in Ga-rich films with no In.", "r²SCAN": -0.35}, {"member": "cell 4, site 149, from a search of the whole cell", "note": "Its form is of a sort that in HSE06 is almost never as stable as charge +1, except in Ga-rich films with no In.", "r²SCAN": -0.11}, {"member": "cell 4, site 166", "note": "Its form is of a sort that in HSE06 is almost never as stable as charge +1, except in Ga-rich films with no In.", "r²SCAN": -0.16}, {"member": "cell 4, site 78", "note": "Its form leaves a lasting rearrangement of the film. Its form is of a sort that in HSE06 is almost never as stable as charge +1, except in Ga-rich films with no In.", "r²SCAN": 0.06}, {"member": "cell 4, site 97", "note": "Its form is of a sort that in HSE06 is almost never as stable as charge +1, except in Ga-rich films with no In.", "r²SCAN": -0.18}, {"member": "cell 5, site 103", "note": "Its form is shallow in r²SCAN, and may ionise in a larger cell. Its form is of a sort that in HSE06 is almost never as stable as charge +1, except in Ga-rich films with no In.", "r²SCAN": -0.01}, {"member": "cell 5, site 116", "note": "Its form is of a sort that in HSE06 is almost never as stable as charge +1, except in Ga-rich films with no In.", "r²SCAN": -0.14}, {"member": "cell 5, site 150", "note": "Its form leaves a lasting rearrangement of the film. Its form is of a sort that in HSE06 is almost never as stable as charge +1, except in Ga-rich films with no In."}, {"member": "cell 5, site 161", "note": "Its form is of a sort that in HSE06 is almost never as stable as charge +1, except in Ga-rich films with no In.", "r²SCAN": -0.26}, {"member": "cell 6, site 102", "note": "Its form lies over another that a wider search found at its site. Its form is of a sort that in HSE06 is almost never as stable as charge +1, except in Ga-rich films with no In.", "r²SCAN": 0.04}, {"member": "cell 6, site 152", "note": "Its form leaves a lasting rearrangement of the film. Its form lies over another that a wider search found at its site. Its form is of a sort that in HSE06 is almost never as stable as charge +1, except in Ga-rich films with no In.", "r²SCAN": -0.15}, {"member": "cell 6, site 164", "note": "Its form is shallow in r²SCAN, and may ionise in a larger cell. Its form leaves a lasting rearrangement of the film. Its form is of a sort that in HSE06 is almost never as stable as charge +1, except in Ga-rich films with no In.", "r²SCAN": 0.04}, {"member": "cell 6, site 84", "note": "Its form is of a sort that in HSE06 is almost never as stable as charge +1, except in Ga-rich films with no In.", "r²SCAN": -0.16}, {"member": "cell 7, site 124", "note": "Its form leaves a lasting rearrangement of the film. Its form lies over another that a wider search found at its site. Its form is of a sort that in HSE06 is almost never as stable as charge +1, except in Ga-rich films with no In.", "r²SCAN": -0.05}, {"member": "cell 7, site 130", "note": "Its form is shallow in r²SCAN, and may ionise in a larger cell. Its form is of a sort that in HSE06 is almost never as stable as charge +1, except in Ga-rich films with no In.", "r²SCAN": -0.21}, {"member": "cell 7, site 148", "note": "Its form is shallow in r²SCAN, and may ionise in a larger cell. Its form is of a sort that in HSE06 is almost never as stable as charge +1, except in Ga-rich films with no In.", "r²SCAN": -0.4}, {"member": "cell 7, site 149", "note": "Its form leaves a lasting rearrangement of the film. Its form is of a sort that in HSE06 is almost never as stable as charge +1, except in Ga-rich films with no In.", "r²SCAN": -0.21}, {"member": "cell 8, site 114", "note": "Its form is shallow in r²SCAN, and may ionise in a larger cell. Its form leaves a lasting rearrangement of the film. Its form is of a sort that in HSE06 is almost never as stable as charge +1, except in Ga-rich films with no In.", "r²SCAN": -0.18}, {"member": "cell 8, site 141", "note": "Its form is of a sort that in HSE06 is almost never as stable as charge +1, except in Ga-rich films with no In.", "r²SCAN": -0.13}, {"member": "cell 8, site 152", "note": "Its form leaves a lasting rearrangement of the film. Its form is of a sort that in HSE06 is almost never as stable as charge +1, except in Ga-rich films with no In.", "r²SCAN": -0.03}, {"member": "cell 8, site 99", "note": "Its form leaves a lasting rearrangement of the film. Its form is of a sort that in HSE06 is almost never as stable as charge +1, except in Ga-rich films with no In.", "r²SCAN": -0.09}]}, {"quantity": "the change from the perfect film in the number of the cell's O other than a hydroxyl's with an initial-state shift of over +0.8 eV at charge −1 (with two electrons trapped on metals)", "methods_and_checks": ["Plane-wave PAW DFT in VASP 6.6.1, with the potentials In_d, Ga_d_GW, Zn, O and H, at 450 eV, in a periodic amorphous cell of about 72 metal atoms, made self-consistent at the one k-point (¼, ¼, ¼). Each run begins with a rough one in PBEsol, which in a charged cell gives a BRMIX warning, as it starts from neutral atoms. Every run is a single point at a structure that r²SCAN relaxed in our DFT code, in a cell that a learned potential had quenched. A defect's structure is a minimum from a search about one site. It needn't be the lowest there, nor its charge the stable one. The cell has one defect for about 100 O, and a uniform background cancels any charge. Its O are matched to the perfect film's by the least movement, which also names any vacant site, and a distance from the defect is from the nearest of that site and its H. r²SCAN and LAK are meta-GGAs, and HSE06 is a screened hybrid. A shift is a core electron's binding energy, as XPS sees it, less its element's mean in the perfect cell. An initial-state shift has no hole, and is that of the depth of r²SCAN's 1s level, for the metals too. A shift with the hole comes from the cost in total energy of taking an electron from one atom's O 1s, In 3d, Ga 2p or Zn 2p shell and out of the cell, while the valence electrons relax, without spin, and the atoms and the other core electrons are held. That cost less the 1s level's depth is set against its mean over eight O, or two atoms of that metal, drawn at random from the perfect cell, and the difference is added to the initial-state shift. A defect's cell is aligned with the perfect one on the levels of the half of the atoms that lie furthest from the defect. The atoms described are any hydroxyl's O, the nearest metal to any H on metal and, where electrons are trapped, the nearby metal or pair of metals whose spheres gain most s electrons in r²SCAN. Beside an H, those must also match the metals that hold the electrons in our DFT code. If that leaves no O or no metal, the most changed one is added, which is that within 4 Å whose 1s level the defect moves most, up or down. In, Ga and Zn count as bonded to O within 2.65, 2.35 and 2.5 Å, and to H within 2.45, 2.2 and 2.25, and H to O within 1.3. An initial-state shift can have the wrong sign beside a defect: in our first 450 or so defects, r²SCAN's hole added 0.4 to 1.0 eV at a hydroxyl, and took 0.3 to 1.0 eV from a metal with trapped electrons, 0.2 ± 0.1 from a hydride's metal and 0.1 ± 0.2 from an O beside a vacancy. Beside a charged defect that was alone, with no free carriers, the shifts would be roughly 0.2 eV higher for each positive charge and lower for each negative one, which can be 100% of them, and that isn't added. The few drawn atoms leave the zero of the shifts with a hole unsure by about 0.04 eV, or 8% of a shift of 0.5 eV. In five defects' cells, a cutoff of 600 eV or four k-points moved r²SCAN's shifts by at most 0.01 eV, or 2% of their mean size. Between gases, such shifts were within about 5% of those of PySCF with all electrons, though each metal had only two or three gases. No larger cell was tried, and no second code has repeated a film. Against hydroxyls' measured O 1s shifts in eight crystalline hydroxides and oxyhydroxides, r²SCAN's were 14% (0.16 eV) off on average, mostly too small, which passes our bar of 25%. LAK's and HSE06's were 12% off. In amorphous InGaZnO₄, ZnGa₂O₄ and ZnAl₂O₄, seven separations of O 1s from a metal's line, less the same in that metal's own oxide, were 92% (0.23 eV) off in r²SCAN, which misses that bar, though the sources themselves scatter by 0.1 to 0.3 eV. The shifts of metal–metal bonds in GaSe and InSe had the right sign and were 33% too small, but are too few for a test. No shift at a vacancy or a hydride was checked."], "members": [{"member": "cell 1, site 100", "note": "Its form leaves a lasting rearrangement of the film. Its form is of a sort that in HSE06 is almost never as stable as charge +1, except in Ga-rich films with no In.", "r²SCAN": -1.0}, {"member": "cell 1, site 143", "note": "Its form leaves a lasting rearrangement of the film. Its form is of a sort that in HSE06 is almost never as stable as charge +1, except in Ga-rich films with no In.", "r²SCAN": 0.0}, {"member": "cell 1, site 149", "note": "Its form is shallow in r²SCAN, and may ionise in a larger cell. Its form is of a sort that in HSE06 is almost never as stable as charge +1, except in Ga-rich films with no In.", "r²SCAN": 0.0}, {"member": "cell 1, site 164", "note": "Its form is of a sort that in HSE06 is almost never as stable as charge +1, except in Ga-rich films with no In.", "r²SCAN": 3.0}, {"member": "cell 2, site 107", "note": "Its form is shallow in r²SCAN, and may ionise in a larger cell. Its form is of a sort that in HSE06 is almost never as stable as charge +1, except in Ga-rich films with no In.", "r²SCAN": -1.0}, {"member": "cell 2, site 110", "note": "Its form is shallow in r²SCAN, and may ionise in a larger cell. Its form leaves a lasting rearrangement of the film. Its form is of a sort that in HSE06 is almost never as stable as charge +1, except in Ga-rich films with no In.", "r²SCAN": 0.0}, {"member": "cell 2, site 127", "note": "Its form is shallow in r²SCAN, and may ionise in a larger cell. Its form lies over another that a wider search found at its site. Its form is of a sort that in HSE06 is almost never as stable as charge +1, except in Ga-rich films with no In.", "r²SCAN": -1.0}, {"member": "cell 2, site 135", "note": "Its form is of a sort that in HSE06 is almost never as stable as charge +1, except in Ga-rich films with no In.", "r²SCAN": -1.0}, {"member": "cell 3, site 119", "note": "Its form is shallow in r²SCAN, and may ionise in a larger cell. Its form is of a sort that in HSE06 is almost never as stable as charge +1, except in Ga-rich films with no In.", "r²SCAN": -1.0}, {"member": "cell 3, site 133", "note": "Its form is shallow in r²SCAN, and may ionise in a larger cell. Its form leaves a lasting rearrangement of the film. Its form is of a sort that in HSE06 is almost never as stable as charge +1, except in Ga-rich films with no In.", "r²SCAN": -1.0}, {"member": "cell 3, site 135", "note": "Its form is shallow in r²SCAN, and may ionise in a larger cell. Its form is of a sort that in HSE06 is almost never as stable as charge +1, except in Ga-rich films with no In.", "r²SCAN": 0.0}, {"member": "cell 3, site 92", "note": "Its form is shallow in r²SCAN, and may ionise in a larger cell. Its form lies over another that a wider search found at its site. Its form is of a sort that in HSE06 is almost never as stable as charge +1, except in Ga-rich films with no In.", "r²SCAN": -1.0}, {"member": "cell 3, site 92, from a search of the whole cell", "note": "Its form leaves a lasting rearrangement of the film. Its form is of a sort that in HSE06 is almost never as stable as charge +1, except in Ga-rich films with no In. Its form relaxes to another structure in HSE06.", "r²SCAN": -1.0}, {"member": "cell 4, site 149", "note": "Its form leaves a lasting rearrangement of the film. Its form lies over another that a wider search found at its site. Its form is of a sort that in HSE06 is almost never as stable as charge +1, except in Ga-rich films with no In.", "r²SCAN": -2.0}, {"member": "cell 4, site 149, from a search of the whole cell", "note": "Its form is of a sort that in HSE06 is almost never as stable as charge +1, except in Ga-rich films with no In.", "r²SCAN": 0.0}, {"member": "cell 4, site 166", "note": "Its form is of a sort that in HSE06 is almost never as stable as charge +1, except in Ga-rich films with no In.", "r²SCAN": -1.0}, {"member": "cell 4, site 78", "note": "Its form leaves a lasting rearrangement of the film. Its form is of a sort that in HSE06 is almost never as stable as charge +1, except in Ga-rich films with no In.", "r²SCAN": -1.0}, {"member": "cell 4, site 97", "note": "Its form is of a sort that in HSE06 is almost never as stable as charge +1, except in Ga-rich films with no In.", "r²SCAN": 1.0}, {"member": "cell 5, site 103", "note": "Its form is shallow in r²SCAN, and may ionise in a larger cell. Its form is of a sort that in HSE06 is almost never as stable as charge +1, except in Ga-rich films with no In.", "r²SCAN": -1.0}, {"member": "cell 5, site 116", "note": "Its form is of a sort that in HSE06 is almost never as stable as charge +1, except in Ga-rich films with no In.", "r²SCAN": 0.0}, {"member": "cell 5, site 150", "note": "Its form leaves a lasting rearrangement of the film. Its form is of a sort that in HSE06 is almost never as stable as charge +1, except in Ga-rich films with no In.", "r²SCAN": 2.0}, {"member": "cell 5, site 161", "note": "Its form is of a sort that in HSE06 is almost never as stable as charge +1, except in Ga-rich films with no In.", "r²SCAN": -1.0}, {"member": "cell 6, site 102", "note": "Its form lies over another that a wider search found at its site. Its form is of a sort that in HSE06 is almost never as stable as charge +1, except in Ga-rich films with no In.", "r²SCAN": -1.0}, {"member": "cell 6, site 152", "note": "Its form leaves a lasting rearrangement of the film. Its form lies over another that a wider search found at its site. Its form is of a sort that in HSE06 is almost never as stable as charge +1, except in Ga-rich films with no In.", "r²SCAN": -1.0}, {"member": "cell 6, site 164", "note": "Its form is shallow in r²SCAN, and may ionise in a larger cell. Its form leaves a lasting rearrangement of the film. Its form is of a sort that in HSE06 is almost never as stable as charge +1, except in Ga-rich films with no In.", "r²SCAN": 1.0}, {"member": "cell 6, site 84", "note": "Its form is of a sort that in HSE06 is almost never as stable as charge +1, except in Ga-rich films with no In.", "r²SCAN": -1.0}, {"member": "cell 7, site 124", "note": "Its form leaves a lasting rearrangement of the film. Its form lies over another that a wider search found at its site. Its form is of a sort that in HSE06 is almost never as stable as charge +1, except in Ga-rich films with no In.", "r²SCAN": 1.0}, {"member": "cell 7, site 130", "note": "Its form is shallow in r²SCAN, and may ionise in a larger cell. Its form is of a sort that in HSE06 is almost never as stable as charge +1, except in Ga-rich films with no In.", "r²SCAN": 1.0}, {"member": "cell 7, site 148", "note": "Its form is shallow in r²SCAN, and may ionise in a larger cell. Its form is of a sort that in HSE06 is almost never as stable as charge +1, except in Ga-rich films with no In.", "r²SCAN": 2.0}, {"member": "cell 7, site 149", "note": "Its form leaves a lasting rearrangement of the film. Its form is of a sort that in HSE06 is almost never as stable as charge +1, except in Ga-rich films with no In.", "r²SCAN": 0.0}, {"member": "cell 8, site 114", "note": "Its form is shallow in r²SCAN, and may ionise in a larger cell. Its form leaves a lasting rearrangement of the film. Its form is of a sort that in HSE06 is almost never as stable as charge +1, except in Ga-rich films with no In.", "r²SCAN": 0.0}, {"member": "cell 8, site 141", "note": "Its form is of a sort that in HSE06 is almost never as stable as charge +1, except in Ga-rich films with no In.", "r²SCAN": 0.0}, {"member": "cell 8, site 152", "note": "Its form leaves a lasting rearrangement of the film. Its form is of a sort that in HSE06 is almost never as stable as charge +1, except in Ga-rich films with no In.", "r²SCAN": 0.0}, {"member": "cell 8, site 99", "note": "Its form leaves a lasting rearrangement of the film. Its form is of a sort that in HSE06 is almost never as stable as charge +1, except in Ga-rich films with no In.", "r²SCAN": 0.0}]}, {"quantity": "the change from the perfect film in the mean initial-state shift of the O other than a hydroxyl's within 4 Å of the defect at charge +1, in eV", "methods_and_checks": ["Plane-wave PAW DFT in VASP 6.6.1, with the potentials In_d, Ga_d_GW, Zn, O and H, at 450 eV, in a periodic amorphous cell of about 72 metal atoms, made self-consistent at the one k-point (¼, ¼, ¼). Each run begins with a rough one in PBEsol, which in a charged cell gives a BRMIX warning, as it starts from neutral atoms. Every run is a single point at a structure that r²SCAN relaxed in our DFT code, in a cell that a learned potential had quenched. A defect's structure is a minimum from a search about one site. It needn't be the lowest there, nor its charge the stable one. The cell has one defect for about 100 O, and a uniform background cancels any charge. Its O are matched to the perfect film's by the least movement, which also names any vacant site, and a distance from the defect is from the nearest of that site and its H. r²SCAN and LAK are meta-GGAs, and HSE06 is a screened hybrid. A shift is a core electron's binding energy, as XPS sees it, less its element's mean in the perfect cell. An initial-state shift has no hole, and is that of the depth of r²SCAN's 1s level, for the metals too. A shift with the hole comes from the cost in total energy of taking an electron from one atom's O 1s, In 3d, Ga 2p or Zn 2p shell and out of the cell, while the valence electrons relax, without spin, and the atoms and the other core electrons are held. That cost less the 1s level's depth is set against its mean over eight O, or two atoms of that metal, drawn at random from the perfect cell, and the difference is added to the initial-state shift. A defect's cell is aligned with the perfect one on the levels of the half of the atoms that lie furthest from the defect. The atoms described are any hydroxyl's O, the nearest metal to any H on metal and, where electrons are trapped, the nearby metal or pair of metals whose spheres gain most s electrons in r²SCAN. Beside an H, those must also match the metals that hold the electrons in our DFT code. If that leaves no O or no metal, the most changed one is added, which is that within 4 Å whose 1s level the defect moves most, up or down. In, Ga and Zn count as bonded to O within 2.65, 2.35 and 2.5 Å, and to H within 2.45, 2.2 and 2.25, and H to O within 1.3. An initial-state shift can have the wrong sign beside a defect: in our first 450 or so defects, r²SCAN's hole added 0.4 to 1.0 eV at a hydroxyl, and took 0.3 to 1.0 eV from a metal with trapped electrons, 0.2 ± 0.1 from a hydride's metal and 0.1 ± 0.2 from an O beside a vacancy. Beside a charged defect that was alone, with no free carriers, the shifts would be roughly 0.2 eV higher for each positive charge and lower for each negative one, which can be 100% of them, and that isn't added. The few drawn atoms leave the zero of the shifts with a hole unsure by about 0.04 eV, or 8% of a shift of 0.5 eV. In five defects' cells, a cutoff of 600 eV or four k-points moved r²SCAN's shifts by at most 0.01 eV, or 2% of their mean size. Between gases, such shifts were within about 5% of those of PySCF with all electrons, though each metal had only two or three gases. No larger cell was tried, and no second code has repeated a film. Against hydroxyls' measured O 1s shifts in eight crystalline hydroxides and oxyhydroxides, r²SCAN's were 14% (0.16 eV) off on average, mostly too small, which passes our bar of 25%. LAK's and HSE06's were 12% off. In amorphous InGaZnO₄, ZnGa₂O₄ and ZnAl₂O₄, seven separations of O 1s from a metal's line, less the same in that metal's own oxide, were 92% (0.23 eV) off in r²SCAN, which misses that bar, though the sources themselves scatter by 0.1 to 0.3 eV. The shifts of metal–metal bonds in GaSe and InSe had the right sign and were 33% too small, but are too few for a test. No shift at a vacancy or a hydride was checked."], "members": [{"member": "cell 1, site 100", "r²SCAN": 0.22}, {"member": "cell 1, site 143", "note": "Its form leaves a lasting rearrangement of the film. Its form lies over another that a wider search found at its site.", "r²SCAN": 0.14}, {"member": "cell 1, site 149", "r²SCAN": 0.19}, {"member": "cell 1, site 164", "r²SCAN": 0.26}, {"member": "cell 2, site 107", "r²SCAN": 0.25}, {"member": "cell 2, site 110", "r²SCAN": 0.06}, {"member": "cell 2, site 127", "note": "Its form leaves a lasting rearrangement of the film.", "r²SCAN": 0.11}, {"member": "cell 2, site 135", "r²SCAN": 0.15}, {"member": "cell 3, site 119", "note": "Its form leaves a lasting rearrangement of the film.", "r²SCAN": -0.01}, {"member": "cell 3, site 133", "note": "Its form leaves a lasting rearrangement of the film.", "r²SCAN": 0.09}, {"member": "cell 3, site 135", "r²SCAN": 0.2}, {"member": "cell 3, site 92", "r²SCAN": 0.07}, {"member": "cell 4, site 149", "note": "Its form leaves a lasting rearrangement of the film.", "r²SCAN": -0.22}, {"member": "cell 4, site 166", "r²SCAN": 0.22}, {"member": "cell 4, site 78", "r²SCAN": 0.26}, {"member": "cell 4, site 97", "note": "Its form lies over another that a wider search found at its site.", "r²SCAN": 0.01}, {"member": "cell 5, site 103", "r²SCAN": 0.17}, {"member": "cell 5, site 116", "note": "Its form leaves a lasting rearrangement of the film.", "r²SCAN": 0.2}, {"member": "cell 5, site 150", "r²SCAN": 0.18}, {"member": "cell 5, site 161", "note": "Its form relaxes to another structure in HSE06.", "r²SCAN": 0.21}, {"member": "cell 6, site 102", "r²SCAN": 0.26}, {"member": "cell 6, site 152", "note": "Its form leaves a lasting rearrangement of the film.", "r²SCAN": -0.1}, {"member": "cell 6, site 164", "note": "Its form lies over another that a wider search found at its site.", "r²SCAN": 0.19}, {"member": "cell 6, site 84", "note": "Its form leaves a lasting rearrangement of the film."}, {"member": "cell 7, site 124", "r²SCAN": 0.18}, {"member": "cell 7, site 130", "note": "Its form leaves a lasting rearrangement of the film.", "r²SCAN": 0.06}, {"member": "cell 7, site 148", "r²SCAN": 0.16}, {"member": "cell 7, site 149", "note": "Its form lies over another that a wider search found at its site.", "r²SCAN": 0.27}, {"member": "cell 7, site 149, from a later search", "note": "Its form leaves a lasting rearrangement of the film.", "r²SCAN": -0.05}, {"member": "cell 8, site 114", "r²SCAN": 0.3}, {"member": "cell 8, site 141", "r²SCAN": 0.18}, {"member": "cell 8, site 152", "note": "Its form leaves a lasting rearrangement of the film.", "r²SCAN": 0.15}, {"member": "cell 8, site 99", "note": "Its form leaves a lasting rearrangement of the film.", "r²SCAN": 0.28}]}, {"quantity": "the change from the perfect film in the number of the cell's O other than a hydroxyl's with an initial-state shift of over +0.8 eV at charge +1", "methods_and_checks": ["Plane-wave PAW DFT in VASP 6.6.1, with the potentials In_d, Ga_d_GW, Zn, O and H, at 450 eV, in a periodic amorphous cell of about 72 metal atoms, made self-consistent at the one k-point (¼, ¼, ¼). Each run begins with a rough one in PBEsol, which in a charged cell gives a BRMIX warning, as it starts from neutral atoms. Every run is a single point at a structure that r²SCAN relaxed in our DFT code, in a cell that a learned potential had quenched. A defect's structure is a minimum from a search about one site. It needn't be the lowest there, nor its charge the stable one. The cell has one defect for about 100 O, and a uniform background cancels any charge. Its O are matched to the perfect film's by the least movement, which also names any vacant site, and a distance from the defect is from the nearest of that site and its H. r²SCAN and LAK are meta-GGAs, and HSE06 is a screened hybrid. A shift is a core electron's binding energy, as XPS sees it, less its element's mean in the perfect cell. An initial-state shift has no hole, and is that of the depth of r²SCAN's 1s level, for the metals too. A shift with the hole comes from the cost in total energy of taking an electron from one atom's O 1s, In 3d, Ga 2p or Zn 2p shell and out of the cell, while the valence electrons relax, without spin, and the atoms and the other core electrons are held. That cost less the 1s level's depth is set against its mean over eight O, or two atoms of that metal, drawn at random from the perfect cell, and the difference is added to the initial-state shift. A defect's cell is aligned with the perfect one on the levels of the half of the atoms that lie furthest from the defect. The atoms described are any hydroxyl's O, the nearest metal to any H on metal and, where electrons are trapped, the nearby metal or pair of metals whose spheres gain most s electrons in r²SCAN. Beside an H, those must also match the metals that hold the electrons in our DFT code. If that leaves no O or no metal, the most changed one is added, which is that within 4 Å whose 1s level the defect moves most, up or down. In, Ga and Zn count as bonded to O within 2.65, 2.35 and 2.5 Å, and to H within 2.45, 2.2 and 2.25, and H to O within 1.3. An initial-state shift can have the wrong sign beside a defect: in our first 450 or so defects, r²SCAN's hole added 0.4 to 1.0 eV at a hydroxyl, and took 0.3 to 1.0 eV from a metal with trapped electrons, 0.2 ± 0.1 from a hydride's metal and 0.1 ± 0.2 from an O beside a vacancy. Beside a charged defect that was alone, with no free carriers, the shifts would be roughly 0.2 eV higher for each positive charge and lower for each negative one, which can be 100% of them, and that isn't added. The few drawn atoms leave the zero of the shifts with a hole unsure by about 0.04 eV, or 8% of a shift of 0.5 eV. In five defects' cells, a cutoff of 600 eV or four k-points moved r²SCAN's shifts by at most 0.01 eV, or 2% of their mean size. Between gases, such shifts were within about 5% of those of PySCF with all electrons, though each metal had only two or three gases. No larger cell was tried, and no second code has repeated a film. Against hydroxyls' measured O 1s shifts in eight crystalline hydroxides and oxyhydroxides, r²SCAN's were 14% (0.16 eV) off on average, mostly too small, which passes our bar of 25%. LAK's and HSE06's were 12% off. In amorphous InGaZnO₄, ZnGa₂O₄ and ZnAl₂O₄, seven separations of O 1s from a metal's line, less the same in that metal's own oxide, were 92% (0.23 eV) off in r²SCAN, which misses that bar, though the sources themselves scatter by 0.1 to 0.3 eV. The shifts of metal–metal bonds in GaSe and InSe had the right sign and were 33% too small, but are too few for a test. No shift at a vacancy or a hydride was checked."], "members": [{"member": "cell 1, site 100", "r²SCAN": 2.0}, {"member": "cell 1, site 143", "note": "Its form leaves a lasting rearrangement of the film. Its form lies over another that a wider search found at its site.", "r²SCAN": 2.0}, {"member": "cell 1, site 149", "r²SCAN": 1.0}, {"member": "cell 1, site 164", "r²SCAN": 2.0}, {"member": "cell 2, site 107", "r²SCAN": 0.0}, {"member": "cell 2, site 110", "r²SCAN": 0.0}, {"member": "cell 2, site 127", "note": "Its form leaves a lasting rearrangement of the film.", "r²SCAN": 0.0}, {"member": "cell 2, site 135", "r²SCAN": 0.0}, {"member": "cell 3, site 119", "note": "Its form leaves a lasting rearrangement of the film.", "r²SCAN": 0.0}, {"member": "cell 3, site 133", "note": "Its form leaves a lasting rearrangement of the film.", "r²SCAN": -1.0}, {"member": "cell 3, site 135", "r²SCAN": 0.0}, {"member": "cell 3, site 92", "r²SCAN": 0.0}, {"member": "cell 4, site 149", "note": "Its form leaves a lasting rearrangement of the film.", "r²SCAN": -2.0}, {"member": "cell 4, site 166", "r²SCAN": 2.0}, {"member": "cell 4, site 78", "r²SCAN": 0.0}, {"member": "cell 4, site 97", "note": "Its form lies over another that a wider search found at its site.", "r²SCAN": 0.0}, {"member": "cell 5, site 103", "r²SCAN": 0.0}, {"member": "cell 5, site 116", "note": "Its form leaves a lasting rearrangement of the film.", "r²SCAN": 4.0}, {"member": "cell 5, site 150", "r²SCAN": 3.0}, {"member": "cell 5, site 161", "note": "Its form relaxes to another structure in HSE06.", "r²SCAN": 2.0}, {"member": "cell 6, site 102", "r²SCAN": 1.0}, {"member": "cell 6, site 152", "note": "Its form leaves a lasting rearrangement of the film.", "r²SCAN": 1.0}, {"member": "cell 6, site 164", "note": "Its form lies over another that a wider search found at its site.", "r²SCAN": 3.0}, {"member": "cell 6, site 84", "note": "Its form leaves a lasting rearrangement of the film.", "r²SCAN": 2.0}, {"member": "cell 7, site 124", "r²SCAN": 4.0}, {"member": "cell 7, site 130", "note": "Its form leaves a lasting rearrangement of the film.", "r²SCAN": 1.0}, {"member": "cell 7, site 148", "r²SCAN": 2.0}, {"member": "cell 7, site 149", "note": "Its form lies over another that a wider search found at its site.", "r²SCAN": 1.0}, {"member": "cell 7, site 149, from a later search", "note": "Its form leaves a lasting rearrangement of the film.", "r²SCAN": 1.0}, {"member": "cell 8, site 114", "r²SCAN": 2.0}, {"member": "cell 8, site 141", "r²SCAN": 0.0}, {"member": "cell 8, site 152", "note": "Its form leaves a lasting rearrangement of the film.", "r²SCAN": 0.0}, {"member": "cell 8, site 99", "note": "Its form leaves a lasting rearrangement of the film.", "r²SCAN": 2.0}]}, {"quantity": "the In 3d shift of a metal with a share of the trapped electrons at charge −1 (with two electrons trapped on metals), with the hole, in eV", "methods_and_checks": ["Plane-wave PAW DFT in VASP 6.6.1, with the potentials In_d, Ga_d_GW, Zn, O and H, at 450 eV, in a periodic amorphous cell of about 72 metal atoms, made self-consistent at the one k-point (¼, ¼, ¼). Each run begins with a rough one in PBEsol, which in a charged cell gives a BRMIX warning, as it starts from neutral atoms. Every run is a single point at a structure that r²SCAN relaxed in our DFT code, in a cell that a learned potential had quenched. A defect's structure is a minimum from a search about one site. It needn't be the lowest there, nor its charge the stable one. The cell has one defect for about 100 O, and a uniform background cancels any charge. Its O are matched to the perfect film's by the least movement, which also names any vacant site, and a distance from the defect is from the nearest of that site and its H. r²SCAN and LAK are meta-GGAs, and HSE06 is a screened hybrid. A shift is a core electron's binding energy, as XPS sees it, less its element's mean in the perfect cell. An initial-state shift has no hole, and is that of the depth of r²SCAN's 1s level, for the metals too. A shift with the hole comes from the cost in total energy of taking an electron from one atom's O 1s, In 3d, Ga 2p or Zn 2p shell and out of the cell, while the valence electrons relax, without spin, and the atoms and the other core electrons are held. That cost less the 1s level's depth is set against its mean over eight O, or two atoms of that metal, drawn at random from the perfect cell, and the difference is added to the initial-state shift. A defect's cell is aligned with the perfect one on the levels of the half of the atoms that lie furthest from the defect. The atoms described are any hydroxyl's O, the nearest metal to any H on metal and, where electrons are trapped, the nearby metal or pair of metals whose spheres gain most s electrons in r²SCAN. Beside an H, those must also match the metals that hold the electrons in our DFT code. If that leaves no O or no metal, the most changed one is added, which is that within 4 Å whose 1s level the defect moves most, up or down. In, Ga and Zn count as bonded to O within 2.65, 2.35 and 2.5 Å, and to H within 2.45, 2.2 and 2.25, and H to O within 1.3. An initial-state shift can have the wrong sign beside a defect: in our first 450 or so defects, r²SCAN's hole added 0.4 to 1.0 eV at a hydroxyl, and took 0.3 to 1.0 eV from a metal with trapped electrons, 0.2 ± 0.1 from a hydride's metal and 0.1 ± 0.2 from an O beside a vacancy. Beside a charged defect that was alone, with no free carriers, the shifts would be roughly 0.2 eV higher for each positive charge and lower for each negative one, which can be 100% of them, and that isn't added. The few drawn atoms leave the zero of the shifts with a hole unsure by about 0.04 eV, or 8% of a shift of 0.5 eV. In five defects' cells, a cutoff of 600 eV or four k-points moved r²SCAN's shifts by at most 0.01 eV, or 2% of their mean size. Between gases, such shifts were within about 5% of those of PySCF with all electrons, though each metal had only two or three gases. No larger cell was tried, and no second code has repeated a film. Against hydroxyls' measured O 1s shifts in eight crystalline hydroxides and oxyhydroxides, r²SCAN's were 14% (0.16 eV) off on average, mostly too small, which passes our bar of 25%. LAK's and HSE06's were 12% off. In amorphous InGaZnO₄, ZnGa₂O₄ and ZnAl₂O₄, seven separations of O 1s from a metal's line, less the same in that metal's own oxide, were 92% (0.23 eV) off in r²SCAN, which misses that bar, though the sources themselves scatter by 0.1 to 0.3 eV. The shifts of metal–metal bonds in GaSe and InSe had the right sign and were 33% too small, but are too few for a test. No shift at a vacancy or a hydride was checked."], "members": [{"member": "cell 1, site 100, In 16 (2 O)", "note": "Its form leaves a lasting rearrangement of the film. Its form is of a sort that in HSE06 is almost never as stable as charge +1, except in Ga-rich films with no In.", "r²SCAN": -0.31, "LAK": -0.21, "HSE06": -0.36}, {"member": "cell 1, site 143, In 22 (2 O)", "note": "Its form leaves a lasting rearrangement of the film. Its form is of a sort that in HSE06 is almost never as stable as charge +1, except in Ga-rich films with no In.", "r²SCAN": -0.7, "LAK": -0.61, "HSE06": -0.78}, {"member": "cell 1, site 149, In 6 (2 O)", "note": "Its form is shallow in r²SCAN, and may ionise in a larger cell. Its form is of a sort that in HSE06 is almost never as stable as charge +1, except in Ga-rich films with no In.", "r²SCAN": -0.84, "LAK": -0.77, "HSE06": -0.91}, {"member": "cell 1, site 164, In 23 (3 O)", "note": "Its form is of a sort that in HSE06 is almost never as stable as charge +1, except in Ga-rich films with no In.", "r²SCAN": -0.61, "LAK": -0.55, "HSE06": -0.68}, {"member": "cell 2, site 107, In 7 (3 O)", "note": "Its form is shallow in r²SCAN, and may ionise in a larger cell. Its form is of a sort that in HSE06 is almost never as stable as charge +1, except in Ga-rich films with no In.", "r²SCAN": -1.55, "LAK": -1.47, "HSE06": -1.74}, {"member": "cell 2, site 110, In 6 (4 O)", "note": "Its form is shallow in r²SCAN, and may ionise in a larger cell. Its form leaves a lasting rearrangement of the film. Its form is of a sort that in HSE06 is almost never as stable as charge +1, except in Ga-rich films with no In.", "r²SCAN": -0.75, "LAK": -0.77, "HSE06": -0.83}, {"member": "cell 2, site 135, In 6 (3 O)", "note": "Its form is of a sort that in HSE06 is almost never as stable as charge +1, except in Ga-rich films with no In.", "r²SCAN": -0.58, "LAK": -0.59, "HSE06": -0.59}, {"member": "cell 3, site 119, In 15 (4 O)", "note": "Its form is shallow in r²SCAN, and may ionise in a larger cell. Its form is of a sort that in HSE06 is almost never as stable as charge +1, except in Ga-rich films with no In.", "r²SCAN": -0.91, "LAK": -0.88, "HSE06": -1.05}, {"member": "cell 3, site 133, In 1 (4 O)", "note": "Its form is shallow in r²SCAN, and may ionise in a larger cell. Its form leaves a lasting rearrangement of the film. Its form is of a sort that in HSE06 is almost never as stable as charge +1, except in Ga-rich films with no In.", "r²SCAN": -0.67, "HSE06": -0.81}, {"member": "cell 3, site 133, In 12 (5 O)", "note": "Its form is shallow in r²SCAN, and may ionise in a larger cell. Its form leaves a lasting rearrangement of the film. Its form is of a sort that in HSE06 is almost never as stable as charge +1, except in Ga-rich films with no In.", "r²SCAN": -0.49, "LAK": -0.46, "HSE06": -0.61}, {"member": "cell 3, site 135, In 0 (2 O)", "note": "Its form is shallow in r²SCAN, and may ionise in a larger cell. Its form is of a sort that in HSE06 is almost never as stable as charge +1, except in Ga-rich films with no In.", "r²SCAN": -0.56, "LAK": -0.48, "HSE06": -0.66}, {"member": "cell 3, site 92, In 23 (5 O)", "note": "Its form is shallow in r²SCAN, and may ionise in a larger cell. Its form lies over another that a wider search found at its site. Its form is of a sort that in HSE06 is almost never as stable as charge +1, except in Ga-rich films with no In.", "r²SCAN": -0.66, "HSE06": -0.79}, {"member": "cell 4, site 149, In 14 (3 O)", "note": "Its form leaves a lasting rearrangement of the film. Its form lies over another that a wider search found at its site. Its form is of a sort that in HSE06 is almost never as stable as charge +1, except in Ga-rich films with no In.", "r²SCAN": -0.33, "LAK": -0.31, "HSE06": -0.36}, {"member": "cell 4, site 149, from a search of the whole cell, In 14 (3 O)", "note": "Its form is of a sort that in HSE06 is almost never as stable as charge +1, except in Ga-rich films with no In.", "r²SCAN": -0.38, "LAK": -0.35, "HSE06": -0.41}, {"note": "Its form is of a sort that in HSE06 is almost never as stable as charge +1, except in Ga-rich films with no In.", "r²SCAN": -0.61, "LAK": -0.54, "HSE06": -0.68}, {"member": "cell 4, site 97, In 13 (3 O)", "note": "Its form is of a sort that in HSE06 is almost never as stable as charge +1, except in Ga-rich films with no In.", "r²SCAN": -0.01, "LAK": 0.0, "HSE06": -0.04}, {"member": "cell 4, site 97, In 18 (3 O)", "note": "Its form is of a sort that in HSE06 is almost never as stable as charge +1, except in Ga-rich films with no In.", "r²SCAN": -0.22, "HSE06": -0.25}, {"member": "cell 5, site 103, In 20 (5 O)", "note": "Its form is shallow in r²SCAN, and may ionise in a larger cell. Its form is of a sort that in HSE06 is almost never as stable as charge +1, except in Ga-rich films with no In.", "r²SCAN": -0.78, "LAK": -0.8, "HSE06": -0.88}, {"member": "cell 5, site 116, In 4 (3 O)", "note": "Its form is of a sort that in HSE06 is almost never as stable as charge +1, except in Ga-rich films with no In.", "r²SCAN": -0.59, "LAK": -0.61, "HSE06": -0.67}, {"note": "Its form leaves a lasting rearrangement of the film. Its form is of a sort that in HSE06 is almost never as stable as charge +1, except in Ga-rich films with no In.", "LAK": -0.5}, {"member": "cell 5, site 161, In 19 (2 O)", "note": "Its form is of a sort that in HSE06 is almost never as stable as charge +1, except in Ga-rich films with no In.", "r²SCAN": -0.2, "LAK": -0.14, "HSE06": -0.24}, {"member": "cell 6, site 102, In 15 (3 O)", "note": "Its form lies over another that a wider search found at its site. Its form is of a sort that in HSE06 is almost never as stable as charge +1, except in Ga-rich films with no In.", "r²SCAN": -0.27, "LAK": -0.25, "HSE06": -0.31}, {"member": "cell 6, site 152, In 5 (3 O)", "note": "Its form leaves a lasting rearrangement of the film. Its form lies over another that a wider search found at its site. Its form is of a sort that in HSE06 is almost never as stable as charge +1, except in Ga-rich films with no In.", "r²SCAN": -0.49, "LAK": -0.47, "HSE06": -0.53}, {"member": "cell 6, site 164, In 13 (4 O)", "note": "Its form is shallow in r²SCAN, and may ionise in a larger cell. Its form leaves a lasting rearrangement of the film. Its form is of a sort that in HSE06 is almost never as stable as charge +1, except in Ga-rich films with no In.", "r²SCAN": -0.49, "LAK": -0.48, "HSE06": -0.58}, {"member": "cell 6, site 84, In 8 (3 O)", "note": "Its form is of a sort that in HSE06 is almost never as stable as charge +1, except in Ga-rich films with no In.", "r²SCAN": -0.22, "LAK": -0.17, "HSE06": -0.26}, {"member": "cell 7, site 130, In 10 (3 O)", "note": "Its form is shallow in r²SCAN, and may ionise in a larger cell. Its form is of a sort that in HSE06 is almost never as stable as charge +1, except in Ga-rich films with no In.", "r²SCAN": -1.17, "LAK": -1.05, "HSE06": -1.33}, {"member": "cell 7, site 148, In 23 (3 O)", "note": "Its form is shallow in r²SCAN, and may ionise in a larger cell. Its form is of a sort that in HSE06 is almost never as stable as charge +1, except in Ga-rich films with no In.", "r²SCAN": -0.99, "LAK": -0.86, "HSE06": -1.12}, {"member": "cell 7, site 149, In 19 (4 O)", "note": "Its form leaves a lasting rearrangement of the film. Its form is of a sort that in HSE06 is almost never as stable as charge +1, except in Ga-rich films with no In.", "r²SCAN": -0.68, "LAK": -0.68, "HSE06": -0.79}, {"member": "cell 7, site 149, In 21 (4 O)", "note": "Its form leaves a lasting rearrangement of the film. Its form is of a sort that in HSE06 is almost never as stable as charge +1, except in Ga-rich films with no In.", "r²SCAN": -0.51, "LAK": -0.47, "HSE06": -0.6}, {"member": "cell 8, site 114, In 4 (3 O)", "note": "Its form is shallow in r²SCAN, and may ionise in a larger cell. Its form leaves a lasting rearrangement of the film. Its form is of a sort that in HSE06 is almost never as stable as charge +1, except in Ga-rich films with no In.", "r²SCAN": -1.2, "LAK": -1.08, "HSE06": -1.37}, {"member": "cell 8, site 141, In 2 (3 O)", "note": "Its form is of a sort that in HSE06 is almost never as stable as charge +1, except in Ga-rich films with no In.", "r²SCAN": 0.01, "LAK": 0.08, "HSE06": -0.02}, {"member": "cell 8, site 152, In 10 (3 O)", "note": "Its form leaves a lasting rearrangement of the film. Its form is of a sort that in HSE06 is almost never as stable as charge +1, except in Ga-rich films with no In.", "r²SCAN": -0.56, "LAK": -0.53}, {"member": "cell 8, site 99, In 23 (3 O)", "note": "Its form leaves a lasting rearrangement of the film. Its form is of a sort that in HSE06 is almost never as stable as charge +1, except in Ga-rich films with no In.", "r²SCAN": -0.39, "LAK": -0.37, "HSE06": -0.43}]}, {"quantity": "the O 1s shift of a hydroxyl's O at charge −1 (with two electrons trapped on metals), with the hole, in eV", "methods_and_checks": ["Plane-wave PAW DFT in VASP 6.6.1, with the potentials In_d, Ga_d_GW, Zn, O and H, at 450 eV, in a periodic amorphous cell of about 72 metal atoms, made self-consistent at the one k-point (¼, ¼, ¼). Each run begins with a rough one in PBEsol, which in a charged cell gives a BRMIX warning, as it starts from neutral atoms. Every run is a single point at a structure that r²SCAN relaxed in our DFT code, in a cell that a learned potential had quenched. A defect's structure is a minimum from a search about one site. It needn't be the lowest there, nor its charge the stable one. The cell has one defect for about 100 O, and a uniform background cancels any charge. Its O are matched to the perfect film's by the least movement, which also names any vacant site, and a distance from the defect is from the nearest of that site and its H. r²SCAN and LAK are meta-GGAs, and HSE06 is a screened hybrid. A shift is a core electron's binding energy, as XPS sees it, less its element's mean in the perfect cell. An initial-state shift has no hole, and is that of the depth of r²SCAN's 1s level, for the metals too. A shift with the hole comes from the cost in total energy of taking an electron from one atom's O 1s, In 3d, Ga 2p or Zn 2p shell and out of the cell, while the valence electrons relax, without spin, and the atoms and the other core electrons are held. That cost less the 1s level's depth is set against its mean over eight O, or two atoms of that metal, drawn at random from the perfect cell, and the difference is added to the initial-state shift. A defect's cell is aligned with the perfect one on the levels of the half of the atoms that lie furthest from the defect. The atoms described are any hydroxyl's O, the nearest metal to any H on metal and, where electrons are trapped, the nearby metal or pair of metals whose spheres gain most s electrons in r²SCAN. Beside an H, those must also match the metals that hold the electrons in our DFT code. If that leaves no O or no metal, the most changed one is added, which is that within 4 Å whose 1s level the defect moves most, up or down. In, Ga and Zn count as bonded to O within 2.65, 2.35 and 2.5 Å, and to H within 2.45, 2.2 and 2.25, and H to O within 1.3. An initial-state shift can have the wrong sign beside a defect: in our first 450 or so defects, r²SCAN's hole added 0.4 to 1.0 eV at a hydroxyl, and took 0.3 to 1.0 eV from a metal with trapped electrons, 0.2 ± 0.1 from a hydride's metal and 0.1 ± 0.2 from an O beside a vacancy. Beside a charged defect that was alone, with no free carriers, the shifts would be roughly 0.2 eV higher for each positive charge and lower for each negative one, which can be 100% of them, and that isn't added. The few drawn atoms leave the zero of the shifts with a hole unsure by about 0.04 eV, or 8% of a shift of 0.5 eV. In five defects' cells, a cutoff of 600 eV or four k-points moved r²SCAN's shifts by at most 0.01 eV, or 2% of their mean size. Between gases, such shifts were within about 5% of those of PySCF with all electrons, though each metal had only two or three gases. No larger cell was tried, and no second code has repeated a film. Against hydroxyls' measured O 1s shifts in eight crystalline hydroxides and oxyhydroxides, r²SCAN's were 14% (0.16 eV) off on average, mostly too small, which passes our bar of 25%. LAK's and HSE06's were 12% off. In amorphous InGaZnO₄, ZnGa₂O₄ and ZnAl₂O₄, seven separations of O 1s from a metal's line, less the same in that metal's own oxide, were 92% (0.23 eV) off in r²SCAN, which misses that bar, though the sources themselves scatter by 0.1 to 0.3 eV. The shifts of metal–metal bonds in GaSe and InSe had the right sign and were 33% too small, but are too few for a test. No shift at a vacancy or a hydride was checked."], "members": [{"member": "cell 1, site 100, O 138 (InGaZn)", "note": "Its form leaves a lasting rearrangement of the film. Its form is of a sort that in HSE06 is almost never as stable as charge +1, except in Ga-rich films with no In.", "r²SCAN": 1.45, "LAK": 1.58, "HSE06": 1.43}, {"member": "cell 1, site 143, O 82 (InGa)", "note": "Its form leaves a lasting rearrangement of the film. Its form is of a sort that in HSE06 is almost never as stable as charge +1, except in Ga-rich films with no In.", "r²SCAN": 1.37, "LAK": 1.53, "HSE06": 1.38}, {"member": "cell 1, site 149, O 74 (InZn)", "note": "Its form is shallow in r²SCAN, and may ionise in a larger cell. Its form is of a sort that in HSE06 is almost never as stable as charge +1, except in Ga-rich films with no In.", "r²SCAN": 0.64, "LAK": 0.74, "HSE06": 0.6}, {"member": "cell 1, site 164, O 86 (Zn2)", "note": "Its form is of a sort that in HSE06 is almost never as stable as charge +1, except in Ga-rich films with no In.", "r²SCAN": 0.28, "LAK": 0.38, "HSE06": 0.19}, {"member": "cell 2, site 107, O 113 (InZn)", "note": "Its form is shallow in r²SCAN, and may ionise in a larger cell. Its form is of a sort that in HSE06 is almost never as stable as charge +1, except in Ga-rich films with no In.", "r²SCAN": 0.07, "LAK": 0.16, "HSE06": -0.02}, {"member": "cell 2, site 110, O 157 (InZn)", "note": "Its form is shallow in r²SCAN, and may ionise in a larger cell. Its form leaves a lasting rearrangement of the film. Its form is of a sort that in HSE06 is almost never as stable as charge +1, except in Ga-rich films with no In.", "r²SCAN": -0.1, "LAK": 0.03, "HSE06": -0.16}, {"member": "cell 2, site 127, O 134 (Zn3)", "note": "Its form is shallow in r²SCAN, and may ionise in a larger cell. Its form lies over another that a wider search found at its site. Its form is of a sort that in HSE06 is almost never as stable as charge +1, except in Ga-rich films with no In.", "r²SCAN": 1.01, "LAK": 1.09, "HSE06": 0.98}, {"member": "cell 2, site 135, O 130 (InGa)", "note": "Its form is of a sort that in HSE06 is almost never as stable as charge +1, except in Ga-rich films with no In.", "r²SCAN": 0.48, "HSE06": 0.46}, {"member": "cell 3, site 119, O 119 (InZn2)", "note": "Its form is shallow in r²SCAN, and may ionise in a larger cell. Its form is of a sort that in HSE06 is almost never as stable as charge +1, except in Ga-rich films with no In.", "r²SCAN": 1.67, "LAK": 1.76, "HSE06": 1.67}, {"member": "cell 3, site 133, O 87 (In2Zn)", "note": "Its form is shallow in r²SCAN, and may ionise in a larger cell. Its form leaves a lasting rearrangement of the film. Its form is of a sort that in HSE06 is almost never as stable as charge +1, except in Ga-rich films with no In.", "r²SCAN": 0.84, "LAK": 0.93, "HSE06": 0.75}, {"member": "cell 3, site 135, O 103 (InZn)", "note": "Its form is shallow in r²SCAN, and may ionise in a larger cell. Its form is of a sort that in HSE06 is almost never as stable as charge +1, except in Ga-rich films with no In.", "r²SCAN": 1.08, "LAK": 1.2, "HSE06": 1.05}, {"member": "cell 3, site 92, O 158 (InZn)", "note": "Its form is shallow in r²SCAN, and may ionise in a larger cell. Its form lies over another that a wider search found at its site. Its form is of a sort that in HSE06 is almost never as stable as charge +1, except in Ga-rich films with no In.", "r²SCAN": 0.33, "LAK": 0.45, "HSE06": 0.26}, {"member": "cell 3, site 92, from a search of the whole cell, O 117 (InZn2)", "note": "Its form leaves a lasting rearrangement of the film. Its form is of a sort that in HSE06 is almost never as stable as charge +1, except in Ga-rich films with no In. Its form relaxes to another structure in HSE06.", "r²SCAN": 1.37, "LAK": 1.47, "HSE06": 1.37}, {"member": "cell 4, site 149, O 143 (InGaZn)", "note": "Its form leaves a lasting rearrangement of the film. Its form lies over another that a wider search found at its site. Its form is of a sort that in HSE06 is almost never as stable as charge +1, except in Ga-rich films with no In.", "r²SCAN": 1.27, "LAK": 1.42, "HSE06": 1.26}, {"member": "cell 4, site 149, from a search of the whole cell, O 73 (InZn)", "note": "Its form is of a sort that in HSE06 is almost never as stable as charge +1, except in Ga-rich films with no In.", "LAK": 1.12}, {"note": "Its form is of a sort that in HSE06 is almost never as stable as charge +1, except in Ga-rich films with no In.", "r²SCAN": 1.33, "LAK": 1.46, "HSE06": 1.32}, {"member": "cell 4, site 78, O 78 (InGaZn)", "note": "Its form leaves a lasting rearrangement of the film. Its form is of a sort that in HSE06 is almost never as stable as charge +1, except in Ga-rich films with no In.", "r²SCAN": 1.86, "LAK": 1.98, "HSE06": 1.88}, {"member": "cell 4, site 97, O 97 (InZn2)", "note": "Its form is of a sort that in HSE06 is almost never as stable as charge +1, except in Ga-rich films with no In.", "r²SCAN": 1.12, "LAK": 1.23, "HSE06": 1.09}, {"member": "cell 5, site 103, O 164 (In2Ga)", "note": "Its form is shallow in r²SCAN, and may ionise in a larger cell. Its form is of a sort that in HSE06 is almost never as stable as charge +1, except in Ga-rich films with no In.", "r²SCAN": 1.16, "LAK": 1.28, "HSE06": 1.16}, {"member": "cell 5, site 116, O 127 (InGa)", "note": "Its form is of a sort that in HSE06 is almost never as stable as charge +1, except in Ga-rich films with no In.", "r²SCAN": 0.66, "LAK": 0.75, "HSE06": 0.64}, {"note": "Its form leaves a lasting rearrangement of the film. Its form is of a sort that in HSE06 is almost never as stable as charge +1, except in Ga-rich films with no In."}, {"member": "cell 5, site 161, O 161 (InGa)", "note": "Its form is of a sort that in HSE06 is almost never as stable as charge +1, except in Ga-rich films with no In.", "r²SCAN": 1.02, "LAK": 1.11, "HSE06": 1.01}, {"member": "cell 6, site 102, O 78 (InZn2)", "note": "Its form lies over another that a wider search found at its site. Its form is of a sort that in HSE06 is almost never as stable as charge +1, except in Ga-rich films with no In.", "r²SCAN": 2.08, "LAK": 2.19, "HSE06": 2.1}, {"member": "cell 6, site 152, O 137 (InGaZn)", "note": "Its form leaves a lasting rearrangement of the film. Its form lies over another that a wider search found at its site. Its form is of a sort that in HSE06 is almost never as stable as charge +1, except in Ga-rich films with no In.", "r²SCAN": 1.29, "LAK": 1.4, "HSE06": 1.3}, {"member": "cell 6, site 164, O 164 (In3)", "note": "Its form is shallow in r²SCAN, and may ionise in a larger cell. Its form leaves a lasting rearrangement of the film. Its form is of a sort that in HSE06 is almost never as stable as charge +1, except in Ga-rich films with no In.", "r²SCAN": 1.73, "LAK": 1.89, "HSE06": 1.8}, {"member": "cell 6, site 84, O 81 (In2Zn)", "note": "Its form is of a sort that in HSE06 is almost never as stable as charge +1, except in Ga-rich films with no In.", "r²SCAN": 1.61, "LAK": 1.75, "HSE06": 1.62}, {"member": "cell 7, site 124, O 109 (In2Zn)", "note": "Its form leaves a lasting rearrangement of the film. Its form lies over another that a wider search found at its site. Its form is of a sort that in HSE06 is almost never as stable as charge +1, except in Ga-rich films with no In.", "r²SCAN": 1.45, "LAK": 1.56, "HSE06": 1.47}, {"member": "cell 7, site 130, O 107 (InGa)", "note": "Its form is shallow in r²SCAN, and may ionise in a larger cell. Its form is of a sort that in HSE06 is almost never as stable as charge +1, except in Ga-rich films with no In.", "r²SCAN": 0.67, "LAK": 0.76, "HSE06": 0.65}, {"member": "cell 7, site 148, O 91 (InGa)", "note": "Its form is shallow in r²SCAN, and may ionise in a larger cell. Its form is of a sort that in HSE06 is almost never as stable as charge +1, except in Ga-rich films with no In.", "r²SCAN": 0.81, "LAK": 0.94, "HSE06": 0.78}, {"member": "cell 7, site 149, O 153 (InGaZn)", "note": "Its form leaves a lasting rearrangement of the film. Its form is of a sort that in HSE06 is almost never as stable as charge +1, except in Ga-rich films with no In.", "r²SCAN": 1.35, "LAK": 1.47, "HSE06": 1.35}, {"member": "cell 8, site 114, O 109 (GaZn)", "note": "Its form is shallow in r²SCAN, and may ionise in a larger cell. Its form leaves a lasting rearrangement of the film. Its form is of a sort that in HSE06 is almost never as stable as charge +1, except in Ga-rich films with no In.", "r²SCAN": 0.99, "LAK": 1.1, "HSE06": 1.0}, {"member": "cell 8, site 141, O 79 (In2)", "note": "Its form is of a sort that in HSE06 is almost never as stable as charge +1, except in Ga-rich films with no In.", "LAK": 1.23}, {"member": "cell 8, site 152, O 97 (InZn)", "note": "Its form leaves a lasting rearrangement of the film. Its form is of a sort that in HSE06 is almost never as stable as charge +1, except in Ga-rich films with no In.", "r²SCAN": 1.41, "LAK": 1.5, "HSE06": 1.43}, {"member": "cell 8, site 99, O 133 (In2Zn)", "note": "Its form leaves a lasting rearrangement of the film. Its form is of a sort that in HSE06 is almost never as stable as charge +1, except in Ga-rich films with no In.", "r²SCAN": 1.24, "LAK": 1.37, "HSE06": 1.24}]}, {"quantity": "the O 1s shift of a hydroxyl's O at charge +1, with the hole, in eV", "methods_and_checks": ["Plane-wave PAW DFT in VASP 6.6.1, with the potentials In_d, Ga_d_GW, Zn, O and H, at 450 eV, in a periodic amorphous cell of about 72 metal atoms, made self-consistent at the one k-point (¼, ¼, ¼). Each run begins with a rough one in PBEsol, which in a charged cell gives a BRMIX warning, as it starts from neutral atoms. Every run is a single point at a structure that r²SCAN relaxed in our DFT code, in a cell that a learned potential had quenched. A defect's structure is a minimum from a search about one site. It needn't be the lowest there, nor its charge the stable one. The cell has one defect for about 100 O, and a uniform background cancels any charge. Its O are matched to the perfect film's by the least movement, which also names any vacant site, and a distance from the defect is from the nearest of that site and its H. r²SCAN and LAK are meta-GGAs, and HSE06 is a screened hybrid. A shift is a core electron's binding energy, as XPS sees it, less its element's mean in the perfect cell. An initial-state shift has no hole, and is that of the depth of r²SCAN's 1s level, for the metals too. A shift with the hole comes from the cost in total energy of taking an electron from one atom's O 1s, In 3d, Ga 2p or Zn 2p shell and out of the cell, while the valence electrons relax, without spin, and the atoms and the other core electrons are held. That cost less the 1s level's depth is set against its mean over eight O, or two atoms of that metal, drawn at random from the perfect cell, and the difference is added to the initial-state shift. A defect's cell is aligned with the perfect one on the levels of the half of the atoms that lie furthest from the defect. The atoms described are any hydroxyl's O, the nearest metal to any H on metal and, where electrons are trapped, the nearby metal or pair of metals whose spheres gain most s electrons in r²SCAN. Beside an H, those must also match the metals that hold the electrons in our DFT code. If that leaves no O or no metal, the most changed one is added, which is that within 4 Å whose 1s level the defect moves most, up or down. In, Ga and Zn count as bonded to O within 2.65, 2.35 and 2.5 Å, and to H within 2.45, 2.2 and 2.25, and H to O within 1.3. An initial-state shift can have the wrong sign beside a defect: in our first 450 or so defects, r²SCAN's hole added 0.4 to 1.0 eV at a hydroxyl, and took 0.3 to 1.0 eV from a metal with trapped electrons, 0.2 ± 0.1 from a hydride's metal and 0.1 ± 0.2 from an O beside a vacancy. Beside a charged defect that was alone, with no free carriers, the shifts would be roughly 0.2 eV higher for each positive charge and lower for each negative one, which can be 100% of them, and that isn't added. The few drawn atoms leave the zero of the shifts with a hole unsure by about 0.04 eV, or 8% of a shift of 0.5 eV. In five defects' cells, a cutoff of 600 eV or four k-points moved r²SCAN's shifts by at most 0.01 eV, or 2% of their mean size. Between gases, such shifts were within about 5% of those of PySCF with all electrons, though each metal had only two or three gases. No larger cell was tried, and no second code has repeated a film. Against hydroxyls' measured O 1s shifts in eight crystalline hydroxides and oxyhydroxides, r²SCAN's were 14% (0.16 eV) off on average, mostly too small, which passes our bar of 25%. LAK's and HSE06's were 12% off. In amorphous InGaZnO₄, ZnGa₂O₄ and ZnAl₂O₄, seven separations of O 1s from a metal's line, less the same in that metal's own oxide, were 92% (0.23 eV) off in r²SCAN, which misses that bar, though the sources themselves scatter by 0.1 to 0.3 eV. The shifts of metal–metal bonds in GaSe and InSe had the right sign and were 33% too small, but are too few for a test. No shift at a vacancy or a hydride was checked."], "members": [{"member": "cell 1, site 100, O 145 (InZn2)", "r²SCAN": 1.75, "LAK": 1.87, "HSE06": 1.77}, {"member": "cell 1, site 143, O 143 (In2Zn)", "note": "Its form leaves a lasting rearrangement of the film. Its form lies over another that a wider search found at its site.", "r²SCAN": 1.92, "LAK": 2.06, "HSE06": 1.96}, {"member": "cell 1, site 149, O 153 (In2)", "r²SCAN": 1.38, "HSE06": 1.39}, {"member": "cell 1, site 164, O 146 (GaZn)", "r²SCAN": 1.7, "LAK": 1.82, "HSE06": 1.72}, {"member": "cell 2, site 107, O 151 (InZn2)", "LAK": 1.61, "HSE06": 1.53}, {"member": "cell 2, site 110, O 126 (In2Zn)", "r²SCAN": 1.24, "LAK": 1.36, "HSE06": 1.26}, {"member": "cell 2, site 127, O 96 (GaZn)", "note": "Its form leaves a lasting rearrangement of the film.", "r²SCAN": 1.41, "LAK": 1.48, "HSE06": 1.46}, {"member": "cell 2, site 135, O 79 (InZn2)", "r²SCAN": 1.39, "LAK": 1.53, "HSE06": 1.41}, {"member": "cell 3, site 119, O 119 (InZn2)", "note": "Its form leaves a lasting rearrangement of the film.", "r²SCAN": 1.36, "LAK": 1.47, "HSE06": 1.39}, {"member": "cell 3, site 133, O 87 (In2Zn)", "note": "Its form leaves a lasting rearrangement of the film.", "r²SCAN": 1.59, "LAK": 1.72, "HSE06": 1.61}, {"member": "cell 3, site 135, O 153 (InZn2)", "r²SCAN": 2.17, "LAK": 2.25, "HSE06": 2.18}, {"member": "cell 3, site 92, O 125 (In2)", "r²SCAN": 1.47, "LAK": 1.6, "HSE06": 1.5}, {"member": "cell 4, site 149, O 153 (InZn2)", "note": "Its form leaves a lasting rearrangement of the film.", "r²SCAN": 0.92, "HSE06": 0.92}, {"r²SCAN": 1.99, "LAK": 2.11, "HSE06": 2.01}, {"member": "cell 4, site 78, O 78 (InGaZn)", "r²SCAN": 1.9, "LAK": 2.04, "HSE06": 1.92}, {"member": "cell 4, site 97, O 97 (In2)", "note": "Its form lies over another that a wider search found at its site.", "r²SCAN": 1.5, "LAK": 1.63, "HSE06": 1.53}, {"member": "cell 5, site 103, O 143 (InGaZn)", "r²SCAN": 1.94, "LAK": 2.05, "HSE06": 1.97}, {"member": "cell 5, site 116, O 107 (In2Ga)", "note": "Its form leaves a lasting rearrangement of the film.", "r²SCAN": 1.25, "LAK": 1.41, "HSE06": 1.25}, {"r²SCAN": 1.67, "LAK": 1.79, "HSE06": 1.7}, {"member": "cell 5, site 161, O 162 (Ga2)", "note": "Its form relaxes to another structure in HSE06.", "r²SCAN": 2.01, "LAK": 2.12, "HSE06": 2.07}, {"member": "cell 6, site 102, O 142 (In2)", "r²SCAN": 1.99, "LAK": 2.11, "HSE06": 2.07}, {"member": "cell 6, site 152, O 158 (InGa)", "note": "Its form leaves a lasting rearrangement of the film.", "r²SCAN": 1.42, "HSE06": 1.46}, {"member": "cell 6, site 164, O 164 (In3)", "note": "Its form lies over another that a wider search found at its site.", "r²SCAN": 1.74, "LAK": 1.89, "HSE06": 1.79}, {"member": "cell 6, site 84, O 116 (In2Ga)", "note": "Its form leaves a lasting rearrangement of the film.", "r²SCAN": 1.76, "LAK": 1.87, "HSE06": 1.81}, {"member": "cell 7, site 124, O 126 (InZn2)", "r²SCAN": 1.91, "LAK": 2.06, "HSE06": 1.95}, {"member": "cell 7, site 130, O 120 (GaZn)", "note": "Its form leaves a lasting rearrangement of the film.", "r²SCAN": 1.65, "LAK": 1.74, "HSE06": 1.67}, {"member": "cell 7, site 148, O 123 (InGa)", "r²SCAN": 2.3, "LAK": 2.44, "HSE06": 2.34}, {"member": "cell 7, site 149, O 142 (InGaZn)", "note": "Its form lies over another that a wider search found at its site.", "r²SCAN": 2.05, "LAK": 2.19, "HSE06": 2.11}, {"member": "cell 7, site 149, from a later search, O 153 (InGaZn)", "note": "Its form leaves a lasting rearrangement of the film.", "r²SCAN": 1.5, "LAK": 1.61}, {"member": "cell 8, site 114, O 147 (In3)", "r²SCAN": 1.7, "LAK": 1.84, "HSE06": 1.74}, {"member": "cell 8, site 141, O 79 (In3)", "r²SCAN": 2.17, "LAK": 2.38, "HSE06": 2.26}, {"member": "cell 8, site 152, O 82 (GaZn)", "note": "Its form leaves a lasting rearrangement of the film.", "r²SCAN": 2.15, "LAK": 2.24, "HSE06": 2.2}, {"member": "cell 8, site 99, O 99 (In2Ga)", "note": "Its form leaves a lasting rearrangement of the film.", "r²SCAN": 1.77, "LAK": 1.93, "HSE06": 1.81}]}, {"quantity": "the O 1s shift of the most changed O within 4 Å at charge −1, with the hole, in eV", "methods_and_checks": ["Plane-wave PAW DFT in VASP 6.6.1, with the potentials In_d, Ga_d_GW, Zn, O and H, at 450 eV, in a periodic amorphous cell of about 72 metal atoms, made self-consistent at the one k-point (¼, ¼, ¼). Each run begins with a rough one in PBEsol, which in a charged cell gives a BRMIX warning, as it starts from neutral atoms. Every run is a single point at a structure that r²SCAN relaxed in our DFT code, in a cell that a learned potential had quenched. A defect's structure is a minimum from a search about one site. It needn't be the lowest there, nor its charge the stable one. The cell has one defect for about 100 O, and a uniform background cancels any charge. Its O are matched to the perfect film's by the least movement, which also names any vacant site, and a distance from the defect is from the nearest of that site and its H. r²SCAN and LAK are meta-GGAs, and HSE06 is a screened hybrid. A shift is a core electron's binding energy, as XPS sees it, less its element's mean in the perfect cell. An initial-state shift has no hole, and is that of the depth of r²SCAN's 1s level, for the metals too. A shift with the hole comes from the cost in total energy of taking an electron from one atom's O 1s, In 3d, Ga 2p or Zn 2p shell and out of the cell, while the valence electrons relax, without spin, and the atoms and the other core electrons are held. That cost less the 1s level's depth is set against its mean over eight O, or two atoms of that metal, drawn at random from the perfect cell, and the difference is added to the initial-state shift. A defect's cell is aligned with the perfect one on the levels of the half of the atoms that lie furthest from the defect. The atoms described are any hydroxyl's O, the nearest metal to any H on metal and, where electrons are trapped, the nearby metal or pair of metals whose spheres gain most s electrons in r²SCAN. Beside an H, those must also match the metals that hold the electrons in our DFT code. If that leaves no O or no metal, the most changed one is added, which is that within 4 Å whose 1s level the defect moves most, up or down. In, Ga and Zn count as bonded to O within 2.65, 2.35 and 2.5 Å, and to H within 2.45, 2.2 and 2.25, and H to O within 1.3. An initial-state shift can have the wrong sign beside a defect: in our first 450 or so defects, r²SCAN's hole added 0.4 to 1.0 eV at a hydroxyl, and took 0.3 to 1.0 eV from a metal with trapped electrons, 0.2 ± 0.1 from a hydride's metal and 0.1 ± 0.2 from an O beside a vacancy. Beside a charged defect that was alone, with no free carriers, the shifts would be roughly 0.2 eV higher for each positive charge and lower for each negative one, which can be 100% of them, and that isn't added. The few drawn atoms leave the zero of the shifts with a hole unsure by about 0.04 eV, or 8% of a shift of 0.5 eV. In five defects' cells, a cutoff of 600 eV or four k-points moved r²SCAN's shifts by at most 0.01 eV, or 2% of their mean size. Between gases, such shifts were within about 5% of those of PySCF with all electrons, though each metal had only two or three gases. No larger cell was tried, and no second code has repeated a film. Against hydroxyls' measured O 1s shifts in eight crystalline hydroxides and oxyhydroxides, r²SCAN's were 14% (0.16 eV) off on average, mostly too small, which passes our bar of 25%. LAK's and HSE06's were 12% off. In amorphous InGaZnO₄, ZnGa₂O₄ and ZnAl₂O₄, seven separations of O 1s from a metal's line, less the same in that metal's own oxide, were 92% (0.23 eV) off in r²SCAN, which misses that bar, though the sources themselves scatter by 0.1 to 0.3 eV. The shifts of metal–metal bonds in GaSe and InSe had the right sign and were 33% too small, but are too few for a test. No shift at a vacancy or a hydride was checked."], "members": [{"member": "cell 1, site 100, O 79 (In2Ga)", "note": "Its form is of a sort that usually isn't the lowest at this charge.", "r²SCAN": -0.34, "LAK": -0.33, "HSE06": -0.33}, {"member": "cell 1, site 143, O 124 (In2GaZn)", "note": "Its form is of a sort that usually isn't the lowest at this charge.", "r²SCAN": -0.04, "LAK": -0.03, "HSE06": -0.07}, {"member": "cell 1, site 149, O 133 (In4)", "note": "Its form is of a sort that usually isn't the lowest at this charge.", "r²SCAN": -0.52, "LAK": -0.54, "HSE06": -0.54}, {"member": "cell 1, site 164, O 93 (InGaZn2)", "note": "Its form is of a sort that usually isn't the lowest at this charge.", "r²SCAN": -0.1, "LAK": -0.11, "HSE06": -0.13}, {"member": "cell 2, site 107, O 151 (InZn2)", "note": "Its form leaves a lasting rearrangement of the film. Its form is of a sort that usually isn't the lowest at this charge.", "r²SCAN": -1.26, "LAK": -1.3, "HSE06": -1.35}, {"member": "cell 2, site 110, O 124 (InGaZn)", "note": "Its form leaves a lasting rearrangement of the film. Its form is of a sort that usually isn't the lowest at this charge.", "r²SCAN": -0.77, "LAK": -0.79, "HSE06": -0.81}, {"member": "cell 2, site 127, O 106 (In2Ga2)", "note": "Its form is of a sort that usually isn't the lowest at this charge.", "r²SCAN": 0.19, "LAK": 0.18, "HSE06": 0.18}, {"member": "cell 2, site 135, O 75 (Ga2Zn)", "note": "Its form is of a sort that usually isn't the lowest at this charge.", "r²SCAN": 0.7, "HSE06": 0.71}, {"member": "cell 3, site 119, O 86 (InGaZn)", "note": "Its form is of a sort that usually isn't the lowest at this charge.", "r²SCAN": -0.6, "LAK": -0.61}, {"member": "cell 3, site 133, O 155 (Ga2Zn)", "note": "Its form leaves a lasting rearrangement of the film. Its form is of a sort that usually isn't the lowest at this charge.", "r²SCAN": -0.08, "LAK": -0.09, "HSE06": -0.1}, {"member": "cell 3, site 135, O 103 (In2Zn)", "note": "Its form is of a sort that usually isn't the lowest at this charge.", "r²SCAN": -0.59, "LAK": -0.59, "HSE06": -0.62}, {"member": "cell 3, site 92, O 130 (In2Zn)", "note": "Its form leaves a lasting rearrangement of the film. Its form is of a sort that usually isn't the lowest at this charge.", "r²SCAN": -0.94, "LAK": -0.95, "HSE06": -0.96}, {"member": "cell 4, site 149, O 107 (In2GaZn)", "note": "Its form is of a sort that usually isn't the lowest at this charge.", "r²SCAN": 0.12, "LAK": 0.15, "HSE06": 0.11}, {"note": "Its form leaves a lasting rearrangement of the film. Its form lies over another that a wider search found at its site. Its form is of a sort that usually isn't the lowest at this charge."}, {"member": "cell 4, site 78, O 86 (In2Ga)", "note": "Its form is of a sort that usually isn't the lowest at this charge.", "r²SCAN": -0.88, "LAK": -0.85, "HSE06": -0.91}, {"member": "cell 4, site 97, O 116 (In3)", "note": "Its form is of a sort that usually isn't the lowest at this charge.", "r²SCAN": -0.62, "LAK": -0.61, "HSE06": -0.64}, {"member": "cell 5, site 103, O 125 (InGaZn)", "note": "Its form is of a sort that usually isn't the lowest at this charge.", "r²SCAN": -0.45, "LAK": -0.49, "HSE06": -0.48}, {"member": "cell 5, site 116, O 154 (Ga2Zn)", "note": "Its form is of a sort that usually isn't the lowest at this charge.", "r²SCAN": -0.4, "LAK": -0.4, "HSE06": -0.44}, {"note": "Its form is of a sort that usually isn't the lowest at this charge. Its form relaxes to another structure in HSE06.", "r²SCAN": 0.01, "LAK": 0.0, "HSE06": 0.03}, {"member": "cell 5, site 161, O 126 (InGaZn)", "note": "Its form is of a sort that usually isn't the lowest at this charge.", "r²SCAN": -0.71, "LAK": -0.75, "HSE06": -0.75}, {"member": "cell 6, site 102, O 107 (In2Ga2)", "note": "Its form leaves a lasting rearrangement of the film. Its form is of a sort that usually isn't the lowest at this charge. Its form relaxes to another structure in HSE06.", "r²SCAN": -0.01, "LAK": 0.0, "HSE06": 0.01}, {"member": "cell 6, site 152, O 89 (InGa2)", "note": "Its form is of a sort that usually isn't the lowest at this charge.", "r²SCAN": 0.14, "LAK": 0.15, "HSE06": 0.16}, {"member": "cell 6, site 164, O 129 (In2Ga2)", "note": "Its form is of a sort that usually isn't the lowest at this charge.", "r²SCAN": 0.33, "LAK": 0.35, "HSE06": 0.34}, {"member": "cell 6, site 84, O 159 (Ga2)", "note": "Its form leaves a lasting rearrangement of the film. Its form is of a sort that usually isn't the lowest at this charge.", "r²SCAN": -1.21, "LAK": -1.22, "HSE06": -1.23}, {"member": "cell 7, site 124, O 156 (In3Ga)", "note": "Its form leaves a lasting rearrangement of the film. Its form is of a sort that usually isn't the lowest at this charge.", "LAK": -0.74, "HSE06": -0.68}, {"member": "cell 7, site 130, O 146 (In2Zn)", "note": "Its form is of a sort that usually isn't the lowest at this charge.", "r²SCAN": -0.59, "LAK": -0.62, "HSE06": -0.61}, {"member": "cell 7, site 148, O 146 (In2Zn)", "note": "Its form is of a sort that usually isn't the lowest at this charge.", "r²SCAN": -0.98, "LAK": -1.01, "HSE06": -1.02}, {"note": "Its form is of a sort that usually isn't the lowest at this charge.", "r²SCAN": -0.67, "HSE06": -0.7}, {"member": "cell 8, site 114, O 153 (InZn2)", "note": "Its form leaves a lasting rearrangement of the film. Its form is of a sort that usually isn't the lowest at this charge.", "r²SCAN": -0.9, "LAK": -0.9, "HSE06": -0.93}, {"member": "cell 8, site 141, O 153 (InGaZn)", "note": "Its form is of a sort that usually isn't the lowest at this charge.", "LAK": -0.55}, {"member": "cell 8, site 152, O 123 (In2Ga)", "note": "Its form is of a sort that usually isn't the lowest at this charge.", "r²SCAN": -0.37, "LAK": -0.37, "HSE06": -0.36}, {"member": "cell 8, site 99, O 161 (In2GaZn)", "note": "Its form is of a sort that usually isn't the lowest at this charge.", "r²SCAN": -0.1, "LAK": -0.11, "HSE06": -0.09}]}, {"quantity": "the Zn 2p shift of the nearest metal to an H on metal at charge −1, with the hole, in eV", "methods_and_checks": ["Plane-wave PAW DFT in VASP 6.6.1, with the potentials In_d, Ga_d_GW, Zn, O and H, at 450 eV, in a periodic amorphous cell of about 72 metal atoms, made self-consistent at the one k-point (¼, ¼, ¼). Each run begins with a rough one in PBEsol, which in a charged cell gives a BRMIX warning, as it starts from neutral atoms. Every run is a single point at a structure that r²SCAN relaxed in our DFT code, in a cell that a learned potential had quenched. A defect's structure is a minimum from a search about one site. It needn't be the lowest there, nor its charge the stable one. The cell has one defect for about 100 O, and a uniform background cancels any charge. Its O are matched to the perfect film's by the least movement, which also names any vacant site, and a distance from the defect is from the nearest of that site and its H. r²SCAN and LAK are meta-GGAs, and HSE06 is a screened hybrid. A shift is a core electron's binding energy, as XPS sees it, less its element's mean in the perfect cell. An initial-state shift has no hole, and is that of the depth of r²SCAN's 1s level, for the metals too. A shift with the hole comes from the cost in total energy of taking an electron from one atom's O 1s, In 3d, Ga 2p or Zn 2p shell and out of the cell, while the valence electrons relax, without spin, and the atoms and the other core electrons are held. That cost less the 1s level's depth is set against its mean over eight O, or two atoms of that metal, drawn at random from the perfect cell, and the difference is added to the initial-state shift. A defect's cell is aligned with the perfect one on the levels of the half of the atoms that lie furthest from the defect. The atoms described are any hydroxyl's O, the nearest metal to any H on metal and, where electrons are trapped, the nearby metal or pair of metals whose spheres gain most s electrons in r²SCAN. Beside an H, those must also match the metals that hold the electrons in our DFT code. If that leaves no O or no metal, the most changed one is added, which is that within 4 Å whose 1s level the defect moves most, up or down. In, Ga and Zn count as bonded to O within 2.65, 2.35 and 2.5 Å, and to H within 2.45, 2.2 and 2.25, and H to O within 1.3. An initial-state shift can have the wrong sign beside a defect: in our first 450 or so defects, r²SCAN's hole added 0.4 to 1.0 eV at a hydroxyl, and took 0.3 to 1.0 eV from a metal with trapped electrons, 0.2 ± 0.1 from a hydride's metal and 0.1 ± 0.2 from an O beside a vacancy. Beside a charged defect that was alone, with no free carriers, the shifts would be roughly 0.2 eV higher for each positive charge and lower for each negative one, which can be 100% of them, and that isn't added. The few drawn atoms leave the zero of the shifts with a hole unsure by about 0.04 eV, or 8% of a shift of 0.5 eV. In five defects' cells, a cutoff of 600 eV or four k-points moved r²SCAN's shifts by at most 0.01 eV, or 2% of their mean size. Between gases, such shifts were within about 5% of those of PySCF with all electrons, though each metal had only two or three gases. No larger cell was tried, and no second code has repeated a film. Against hydroxyls' measured O 1s shifts in eight crystalline hydroxides and oxyhydroxides, r²SCAN's were 14% (0.16 eV) off on average, mostly too small, which passes our bar of 25%. LAK's and HSE06's were 12% off. In amorphous InGaZnO₄, ZnGa₂O₄ and ZnAl₂O₄, seven separations of O 1s from a metal's line, less the same in that metal's own oxide, were 92% (0.23 eV) off in r²SCAN, which misses that bar, though the sources themselves scatter by 0.1 to 0.3 eV. The shifts of metal–metal bonds in GaSe and InSe had the right sign and were 33% too small, but are too few for a test. No shift at a vacancy or a hydride was checked."], "members": [{"member": "cell 1, site 100, Zn 53 (3 O and 1 H)", "note": "Its form is of a sort that usually isn't the lowest at this charge.", "r²SCAN": -0.27, "LAK": -0.3, "HSE06": -0.28}, {"member": "cell 2, site 107, Zn 67 (3 O and 1 H)", "note": "Its form leaves a lasting rearrangement of the film. Its form is of a sort that usually isn't the lowest at this charge.", "r²SCAN": -0.62, "LAK": -0.67, "HSE06": -0.68}, {"member": "cell 3, site 119, Zn 63 (4 O and 1 H)", "note": "Its form is of a sort that usually isn't the lowest at this charge.", "LAK": -0.21, "HSE06": -0.26}, {"member": "cell 3, site 133, Zn 62 (3 O and 1 H)", "note": "Its form leaves a lasting rearrangement of the film. Its form is of a sort that usually isn't the lowest at this charge.", "r²SCAN": -0.6, "LAK": -0.62}, {"member": "cell 3, site 92, Zn 54 (3 O and 1 H)", "note": "Its form leaves a lasting rearrangement of the film. Its form is of a sort that usually isn't the lowest at this charge.", "r²SCAN": -0.24, "LAK": -0.28, "HSE06": -0.26}, {"note": "Its form leaves a lasting rearrangement of the film. Its form lies over another that a wider search found at its site. Its form is of a sort that usually isn't the lowest at this charge.", "LAK": 0.7}, {"member": "cell 8, site 141, Zn 63 (3 O and 1 H)", "note": "Its form is of a sort that usually isn't the lowest at this charge.", "r²SCAN": -0.18, "LAK": -0.15, "HSE06": -0.22}]}, {"quantity": "the Zn 2p shift of the most changed metal within 4 Å at charge +1, with the hole, in eV", "methods_and_checks": ["Plane-wave PAW DFT in VASP 6.6.1, with the potentials In_d, Ga_d_GW, Zn, O and H, at 450 eV, in a periodic amorphous cell of about 72 metal atoms, made self-consistent at the one k-point (¼, ¼, ¼). Each run begins with a rough one in PBEsol, which in a charged cell gives a BRMIX warning, as it starts from neutral atoms. Every run is a single point at a structure that r²SCAN relaxed in our DFT code, in a cell that a learned potential had quenched. A defect's structure is a minimum from a search about one site. It needn't be the lowest there, nor its charge the stable one. The cell has one defect for about 100 O, and a uniform background cancels any charge. Its O are matched to the perfect film's by the least movement, which also names any vacant site, and a distance from the defect is from the nearest of that site and its H. r²SCAN and LAK are meta-GGAs, and HSE06 is a screened hybrid. A shift is a core electron's binding energy, as XPS sees it, less its element's mean in the perfect cell. An initial-state shift has no hole, and is that of the depth of r²SCAN's 1s level, for the metals too. A shift with the hole comes from the cost in total energy of taking an electron from one atom's O 1s, In 3d, Ga 2p or Zn 2p shell and out of the cell, while the valence electrons relax, without spin, and the atoms and the other core electrons are held. That cost less the 1s level's depth is set against its mean over eight O, or two atoms of that metal, drawn at random from the perfect cell, and the difference is added to the initial-state shift. A defect's cell is aligned with the perfect one on the levels of the half of the atoms that lie furthest from the defect. The atoms described are any hydroxyl's O, the nearest metal to any H on metal and, where electrons are trapped, the nearby metal or pair of metals whose spheres gain most s electrons in r²SCAN. Beside an H, those must also match the metals that hold the electrons in our DFT code. If that leaves no O or no metal, the most changed one is added, which is that within 4 Å whose 1s level the defect moves most, up or down. In, Ga and Zn count as bonded to O within 2.65, 2.35 and 2.5 Å, and to H within 2.45, 2.2 and 2.25, and H to O within 1.3. An initial-state shift can have the wrong sign beside a defect: in our first 450 or so defects, r²SCAN's hole added 0.4 to 1.0 eV at a hydroxyl, and took 0.3 to 1.0 eV from a metal with trapped electrons, 0.2 ± 0.1 from a hydride's metal and 0.1 ± 0.2 from an O beside a vacancy. Beside a charged defect that was alone, with no free carriers, the shifts would be roughly 0.2 eV higher for each positive charge and lower for each negative one, which can be 100% of them, and that isn't added. The few drawn atoms leave the zero of the shifts with a hole unsure by about 0.04 eV, or 8% of a shift of 0.5 eV. In five defects' cells, a cutoff of 600 eV or four k-points moved r²SCAN's shifts by at most 0.01 eV, or 2% of their mean size. Between gases, such shifts were within about 5% of those of PySCF with all electrons, though each metal had only two or three gases. No larger cell was tried, and no second code has repeated a film. Against hydroxyls' measured O 1s shifts in eight crystalline hydroxides and oxyhydroxides, r²SCAN's were 14% (0.16 eV) off on average, mostly too small, which passes our bar of 25%. LAK's and HSE06's were 12% off. In amorphous InGaZnO₄, ZnGa₂O₄ and ZnAl₂O₄, seven separations of O 1s from a metal's line, less the same in that metal's own oxide, were 92% (0.23 eV) off in r²SCAN, which misses that bar, though the sources themselves scatter by 0.1 to 0.3 eV. The shifts of metal–metal bonds in GaSe and InSe had the right sign and were 33% too small, but are too few for a test. No shift at a vacancy or a hydride was checked."], "members": [{"member": "cell 1, site 100, Zn 65 (4 O)", "r²SCAN": 0.12, "LAK": 0.12, "HSE06": 0.15}, {"member": "cell 1, site 164, Zn 70 (3 O)", "r²SCAN": 0.91, "LAK": 0.9, "HSE06": 0.98}, {"member": "cell 2, site 107, Zn 61 (4 O)", "r²SCAN": 0.01, "LAK": 0.03, "HSE06": 0.01}, {"member": "cell 2, site 127, Zn 57 (4 O)", "note": "Its form leaves a lasting rearrangement of the film.", "r²SCAN": 0.4, "LAK": 0.4, "HSE06": 0.41}, {"member": "cell 2, site 135, Zn 55 (4 O)", "r²SCAN": 0.2, "LAK": 0.21, "HSE06": 0.22}, {"member": "cell 3, site 133, Zn 57 (4 O)", "note": "Its form leaves a lasting rearrangement of the film.", "r²SCAN": 0.4, "LAK": 0.43, "HSE06": 0.44}, {"member": "cell 3, site 135, Zn 60 (4 O)", "r²SCAN": -0.2, "LAK": -0.2, "HSE06": -0.21}, {"member": "cell 4, site 97, Zn 71 (3 O)", "note": "Its form lies over another that a wider search found at its site.", "r²SCAN": 0.7, "LAK": 0.73, "HSE06": 0.73}, {"member": "cell 5, site 161, Zn 49 (3 O)", "note": "Its form relaxes to another structure in HSE06.", "r²SCAN": 0.59, "LAK": 0.56, "HSE06": 0.6}, {"member": "cell 7, site 149, Zn 67 (4 O)", "note": "Its form lies over another that a wider search found at its site.", "r²SCAN": 0.5, "LAK": 0.52, "HSE06": 0.53}, {"member": "cell 7, site 149, from a later search, Zn 53 (3 O)", "note": "Its form leaves a lasting rearrangement of the film.", "r²SCAN": 0.56, "LAK": 0.56, "HSE06": 0.62}, {"member": "cell 8, site 152, Zn 65 (3 O)", "note": "Its form leaves a lasting rearrangement of the film.", "r²SCAN": 0.32, "LAK": 0.3, "HSE06": 0.33}], "agreement": {"margin": 0.05, "all methods": {"on_each_member's_sign": {"agree": 11, "disagree": 0, "too_close_to_tell": 1}, "on_each_pair's_order": {"agree": 62, "disagree": 0, "too_close_to_tell": 4}}, "LAK against r²SCAN": {"on_each_member's_sign": {"agree": 11, "disagree": 0, "too_close_to_tell": 1}, "on_each_pair's_order": {"agree": 62, "disagree": 0, "too_close_to_tell": 4}, "mean_difference": 0.00417, "mean_absolute_difference_as_percent_of_the_mean_size": 3.5, "mean_absolute_difference_in_changes_between_members_as_percent_of_their_mean_size": 6.0}, "HSE06 against r²SCAN": {"on_each_member's_sign": {"agree": 11, "disagree": 0, "too_close_to_tell": 1}, "on_each_pair's_order": {"agree": 64, "disagree": 0, "too_close_to_tell": 2}, "mean_difference": 0.025, "mean_absolute_difference_as_percent_of_the_mean_size": 6.5, "mean_absolute_difference_in_changes_between_members_as_percent_of_their_mean_size": 7.5}}}, {"quantity": "the Ga 2p shift of the nearest metal to an H on metal at charge −1, with the hole, in eV", "methods_and_checks": ["Plane-wave PAW DFT in VASP 6.6.1, with the potentials In_d, Ga_d_GW, Zn, O and H, at 450 eV, in a periodic amorphous cell of about 72 metal atoms, made self-consistent at the one k-point (¼, ¼, ¼). Each run begins with a rough one in PBEsol, which in a charged cell gives a BRMIX warning, as it starts from neutral atoms. Every run is a single point at a structure that r²SCAN relaxed in our DFT code, in a cell that a learned potential had quenched. A defect's structure is a minimum from a search about one site. It needn't be the lowest there, nor its charge the stable one. The cell has one defect for about 100 O, and a uniform background cancels any charge. Its O are matched to the perfect film's by the least movement, which also names any vacant site, and a distance from the defect is from the nearest of that site and its H. r²SCAN and LAK are meta-GGAs, and HSE06 is a screened hybrid. A shift is a core electron's binding energy, as XPS sees it, less its element's mean in the perfect cell. An initial-state shift has no hole, and is that of the depth of r²SCAN's 1s level, for the metals too. A shift with the hole comes from the cost in total energy of taking an electron from one atom's O 1s, In 3d, Ga 2p or Zn 2p shell and out of the cell, while the valence electrons relax, without spin, and the atoms and the other core electrons are held. That cost less the 1s level's depth is set against its mean over eight O, or two atoms of that metal, drawn at random from the perfect cell, and the difference is added to the initial-state shift. A defect's cell is aligned with the perfect one on the levels of the half of the atoms that lie furthest from the defect. The atoms described are any hydroxyl's O, the nearest metal to any H on metal and, where electrons are trapped, the nearby metal or pair of metals whose spheres gain most s electrons in r²SCAN. Beside an H, those must also match the metals that hold the electrons in our DFT code. If that leaves no O or no metal, the most changed one is added, which is that within 4 Å whose 1s level the defect moves most, up or down. In, Ga and Zn count as bonded to O within 2.65, 2.35 and 2.5 Å, and to H within 2.45, 2.2 and 2.25, and H to O within 1.3. An initial-state shift can have the wrong sign beside a defect: in our first 450 or so defects, r²SCAN's hole added 0.4 to 1.0 eV at a hydroxyl, and took 0.3 to 1.0 eV from a metal with trapped electrons, 0.2 ± 0.1 from a hydride's metal and 0.1 ± 0.2 from an O beside a vacancy. Beside a charged defect that was alone, with no free carriers, the shifts would be roughly 0.2 eV higher for each positive charge and lower for each negative one, which can be 100% of them, and that isn't added. The few drawn atoms leave the zero of the shifts with a hole unsure by about 0.04 eV, or 8% of a shift of 0.5 eV. In five defects' cells, a cutoff of 600 eV or four k-points moved r²SCAN's shifts by at most 0.01 eV, or 2% of their mean size. Between gases, such shifts were within about 5% of those of PySCF with all electrons, though each metal had only two or three gases. No larger cell was tried, and no second code has repeated a film. Against hydroxyls' measured O 1s shifts in eight crystalline hydroxides and oxyhydroxides, r²SCAN's were 14% (0.16 eV) off on average, mostly too small, which passes our bar of 25%. LAK's and HSE06's were 12% off. In amorphous InGaZnO₄, ZnGa₂O₄ and ZnAl₂O₄, seven separations of O 1s from a metal's line, less the same in that metal's own oxide, were 92% (0.23 eV) off in r²SCAN, which misses that bar, though the sources themselves scatter by 0.1 to 0.3 eV. The shifts of metal–metal bonds in GaSe and InSe had the right sign and were 33% too small, but are too few for a test. No shift at a vacancy or a hydride was checked."], "members": [{"member": "cell 1, site 143, Ga 24 (3 O and 1 H)", "note": "Its form is of a sort that usually isn't the lowest at this charge.", "r²SCAN": -0.02, "LAK": -0.01, "HSE06": -0.03}, {"member": "cell 1, site 164, Ga 36 (3 O and 1 H)", "note": "Its form is of a sort that usually isn't the lowest at this charge.", "r²SCAN": -0.43, "LAK": -0.42, "HSE06": -0.45}, {"member": "cell 2, site 127, Ga 46 (3 O and 1 H)", "note": "Its form is of a sort that usually isn't the lowest at this charge.", "r²SCAN": -0.03, "LAK": -0.06, "HSE06": -0.06}, {"member": "cell 2, site 135, Ga 38 (3 O and 1 H)", "note": "Its form is of a sort that usually isn't the lowest at this charge.", "r²SCAN": -0.1, "LAK": -0.1, "HSE06": -0.13}, {"member": "cell 4, site 78, Ga 29 (3 O and 1 H)", "note": "Its form is of a sort that usually isn't the lowest at this charge.", "r²SCAN": -0.25, "LAK": -0.25, "HSE06": -0.3}, {"member": "cell 5, site 103, Ga 36 (4 O and 1 H)", "note": "Its form is of a sort that usually isn't the lowest at this charge.", "r²SCAN": -0.3, "LAK": -0.27, "HSE06": -0.32}, {"member": "cell 5, site 116, Ga 35 (3 O and 1 H)", "note": "Its form is of a sort that usually isn't the lowest at this charge.", "r²SCAN": -0.35, "LAK": -0.36, "HSE06": -0.41}, {"member": "cell 6, site 102, Ga 34 (3 O and 1 H)", "note": "Its form leaves a lasting rearrangement of the film. Its form is of a sort that usually isn't the lowest at this charge. Its form relaxes to another structure in HSE06.", "r²SCAN": -0.24, "LAK": -0.22, "HSE06": -0.26}, {"member": "cell 6, site 152, Ga 33 (3 O and 1 H)", "note": "Its form is of a sort that usually isn't the lowest at this charge.", "r²SCAN": -0.16, "LAK": -0.19, "HSE06": -0.17}, {"member": "cell 6, site 164, Ga 45 (4 O and 1 H)", "note": "Its form is of a sort that usually isn't the lowest at this charge.", "r²SCAN": -0.03, "LAK": 0.0, "HSE06": -0.06}, {"member": "cell 6, site 84, Ga 28 (3 O and 1 H)", "note": "Its form leaves a lasting rearrangement of the film. Its form is of a sort that usually isn't the lowest at this charge.", "r²SCAN": -0.73, "LAK": -0.77, "HSE06": -0.77}, {"member": "cell 7, site 149, Ga 29 (4 O and 1 H)", "note": "Its form is of a sort that usually isn't the lowest at this charge.", "r²SCAN": -0.51, "LAK": -0.47, "HSE06": -0.53}, {"member": "cell 8, site 114, Ga 46 (3 O and 1 H)", "note": "Its form leaves a lasting rearrangement of the film. Its form is of a sort that usually isn't the lowest at this charge.", "r²SCAN": -0.51, "LAK": -0.47, "HSE06": -0.55}, {"member": "cell 8, site 152, Ga 37 (4 O and 1 H)", "note": "Its form is of a sort that usually isn't the lowest at this charge.", "r²SCAN": -0.35, "LAK": -0.31, "HSE06": -0.36}, {"member": "cell 8, site 99, Ga 31 (3 O and 1 H)", "note": "Its form is of a sort that usually isn't the lowest at this charge.", "r²SCAN": -0.32, "LAK": -0.32, "HSE06": -0.34}], "agreement": {"margin": 0.05, "all methods": {"on_each_member's_sign": {"agree": 12, "disagree": 0, "too_close_to_tell": 3}, "on_each_pair's_order": {"agree": 85, "disagree": 0, "too_close_to_tell": 20}}, "LAK against r²SCAN": {"on_each_member's_sign": {"agree": 12, "disagree": 0, "too_close_to_tell": 3}, "on_each_pair's_order": {"agree": 88, "disagree": 0, "too_close_to_tell": 17}, "mean_difference": 0.00733, "mean_absolute_difference_as_percent_of_the_mean_size": 7.6, "mean_absolute_difference_in_changes_between_members_as_percent_of_their_mean_size": 13.1}, "HSE06 against r²SCAN": {"on_each_member's_sign": {"agree": 12, "disagree": 0, "too_close_to_tell": 3}, "on_each_pair's_order": {"agree": 90, "disagree": 0, "too_close_to_tell": 15}, "mean_difference": -0.0273, "mean_absolute_difference_as_percent_of_the_mean_size": 9.5, "mean_absolute_difference_in_changes_between_members_as_percent_of_their_mean_size": 7.1}}}, {"quantity": "the In 3d shift of the most changed metal within 4 Å at charge +1, with the hole, in eV", "methods_and_checks": ["Plane-wave PAW DFT in VASP 6.6.1, with the potentials In_d, Ga_d_GW, Zn, O and H, at 450 eV, in a periodic amorphous cell of about 72 metal atoms, made self-consistent at the one k-point (¼, ¼, ¼). Each run begins with a rough one in PBEsol, which in a charged cell gives a BRMIX warning, as it starts from neutral atoms. Every run is a single point at a structure that r²SCAN relaxed in our DFT code, in a cell that a learned potential had quenched. A defect's structure is a minimum from a search about one site. It needn't be the lowest there, nor its charge the stable one. The cell has one defect for about 100 O, and a uniform background cancels any charge. Its O are matched to the perfect film's by the least movement, which also names any vacant site, and a distance from the defect is from the nearest of that site and its H. r²SCAN and LAK are meta-GGAs, and HSE06 is a screened hybrid. A shift is a core electron's binding energy, as XPS sees it, less its element's mean in the perfect cell. An initial-state shift has no hole, and is that of the depth of r²SCAN's 1s level, for the metals too. A shift with the hole comes from the cost in total energy of taking an electron from one atom's O 1s, In 3d, Ga 2p or Zn 2p shell and out of the cell, while the valence electrons relax, without spin, and the atoms and the other core electrons are held. That cost less the 1s level's depth is set against its mean over eight O, or two atoms of that metal, drawn at random from the perfect cell, and the difference is added to the initial-state shift. A defect's cell is aligned with the perfect one on the levels of the half of the atoms that lie furthest from the defect. The atoms described are any hydroxyl's O, the nearest metal to any H on metal and, where electrons are trapped, the nearby metal or pair of metals whose spheres gain most s electrons in r²SCAN. Beside an H, those must also match the metals that hold the electrons in our DFT code. If that leaves no O or no metal, the most changed one is added, which is that within 4 Å whose 1s level the defect moves most, up or down. In, Ga and Zn count as bonded to O within 2.65, 2.35 and 2.5 Å, and to H within 2.45, 2.2 and 2.25, and H to O within 1.3. An initial-state shift can have the wrong sign beside a defect: in our first 450 or so defects, r²SCAN's hole added 0.4 to 1.0 eV at a hydroxyl, and took 0.3 to 1.0 eV from a metal with trapped electrons, 0.2 ± 0.1 from a hydride's metal and 0.1 ± 0.2 from an O beside a vacancy. Beside a charged defect that was alone, with no free carriers, the shifts would be roughly 0.2 eV higher for each positive charge and lower for each negative one, which can be 100% of them, and that isn't added. The few drawn atoms leave the zero of the shifts with a hole unsure by about 0.04 eV, or 8% of a shift of 0.5 eV. In five defects' cells, a cutoff of 600 eV or four k-points moved r²SCAN's shifts by at most 0.01 eV, or 2% of their mean size. Between gases, such shifts were within about 5% of those of PySCF with all electrons, though each metal had only two or three gases. No larger cell was tried, and no second code has repeated a film. Against hydroxyls' measured O 1s shifts in eight crystalline hydroxides and oxyhydroxides, r²SCAN's were 14% (0.16 eV) off on average, mostly too small, which passes our bar of 25%. LAK's and HSE06's were 12% off. In amorphous InGaZnO₄, ZnGa₂O₄ and ZnAl₂O₄, seven separations of O 1s from a metal's line, less the same in that metal's own oxide, were 92% (0.23 eV) off in r²SCAN, which misses that bar, though the sources themselves scatter by 0.1 to 0.3 eV. The shifts of metal–metal bonds in GaSe and InSe had the right sign and were 33% too small, but are too few for a test. No shift at a vacancy or a hydride was checked."], "members": [{"member": "cell 1, site 143, In 14 (5 O)", "note": "Its form leaves a lasting rearrangement of the film. Its form lies over another that a wider search found at its site.", "r²SCAN": 0.45, "LAK": 0.48, "HSE06": 0.49}, {"member": "cell 1, site 149, In 1 (5 O)", "r²SCAN": 0.05, "LAK": 0.08, "HSE06": 0.05}, {"member": "cell 2, site 110, In 12 (6 O)", "r²SCAN": 0.46, "LAK": 0.5, "HSE06": 0.5}, {"member": "cell 3, site 119, In 15 (5 O)", "note": "Its form leaves a lasting rearrangement of the film.", "r²SCAN": 0.04, "LAK": 0.03, "HSE06": 0.03}, {"member": "cell 5, site 116, In 15 (5 O)", "note": "Its form leaves a lasting rearrangement of the film.", "r²SCAN": 0.51, "LAK": 0.53, "HSE06": 0.53}, {"member": "cell 6, site 102, In 15 (6 O)", "r²SCAN": 0.34, "LAK": 0.37, "HSE06": 0.35}, {"member": "cell 6, site 164, In 16 (5 O)", "note": "Its form lies over another that a wider search found at its site.", "r²SCAN": 0.6, "LAK": 0.64, "HSE06": 0.65}, {"member": "cell 7, site 124, In 0 (6 O)", "r²SCAN": 0.26, "LAK": 0.34, "HSE06": 0.24}, {"member": "cell 7, site 148, In 21 (4 O)", "r²SCAN": 0.2, "LAK": 0.21, "HSE06": 0.22}, {"member": "cell 8, site 114, In 7 (5 O)", "r²SCAN": 0.2, "LAK": 0.2, "HSE06": 0.21}, {"member": "cell 8, site 141, In 2 (5 O)", "r²SCAN": 0.71, "LAK": 0.75, "HSE06": 0.76}], "agreement": {"margin": 0.05, "all methods": {"on_each_member's_sign": {"agree": 9, "disagree": 0, "too_close_to_tell": 2}, "on_each_pair's_order": {"agree": 47, "disagree": 0, "too_close_to_tell": 8}}, "LAK against r²SCAN": {"on_each_member's_sign": {"agree": 9, "disagree": 0, "too_close_to_tell": 2}, "on_each_pair's_order": {"agree": 49, "disagree": 0, "too_close_to_tell": 6}, "mean_difference": 0.0282, "mean_absolute_difference_as_percent_of_the_mean_size": 8.6, "mean_absolute_difference_in_changes_between_members_as_percent_of_their_mean_size": 10.3}, "HSE06 against r²SCAN": {"on_each_member's_sign": {"agree": 9, "disagree": 0, "too_close_to_tell": 2}, "on_each_pair's_order": {"agree": 48, "disagree": 0, "too_close_to_tell": 7}, "mean_difference": 0.0191, "mean_absolute_difference_as_percent_of_the_mean_size": 7.1, "mean_absolute_difference_in_changes_between_members_as_percent_of_their_mean_size": 10.8}}}, {"quantity": "the In 3d shift of the nearest metal to an H on metal at charge −1, with the hole, in eV", "methods_and_checks": ["Plane-wave PAW DFT in VASP 6.6.1, with the potentials In_d, Ga_d_GW, Zn, O and H, at 450 eV, in a periodic amorphous cell of about 72 metal atoms, made self-consistent at the one k-point (¼, ¼, ¼). Each run begins with a rough one in PBEsol, which in a charged cell gives a BRMIX warning, as it starts from neutral atoms. Every run is a single point at a structure that r²SCAN relaxed in our DFT code, in a cell that a learned potential had quenched. A defect's structure is a minimum from a search about one site. It needn't be the lowest there, nor its charge the stable one. The cell has one defect for about 100 O, and a uniform background cancels any charge. Its O are matched to the perfect film's by the least movement, which also names any vacant site, and a distance from the defect is from the nearest of that site and its H. r²SCAN and LAK are meta-GGAs, and HSE06 is a screened hybrid. A shift is a core electron's binding energy, as XPS sees it, less its element's mean in the perfect cell. An initial-state shift has no hole, and is that of the depth of r²SCAN's 1s level, for the metals too. A shift with the hole comes from the cost in total energy of taking an electron from one atom's O 1s, In 3d, Ga 2p or Zn 2p shell and out of the cell, while the valence electrons relax, without spin, and the atoms and the other core electrons are held. That cost less the 1s level's depth is set against its mean over eight O, or two atoms of that metal, drawn at random from the perfect cell, and the difference is added to the initial-state shift. A defect's cell is aligned with the perfect one on the levels of the half of the atoms that lie furthest from the defect. The atoms described are any hydroxyl's O, the nearest metal to any H on metal and, where electrons are trapped, the nearby metal or pair of metals whose spheres gain most s electrons in r²SCAN. Beside an H, those must also match the metals that hold the electrons in our DFT code. If that leaves no O or no metal, the most changed one is added, which is that within 4 Å whose 1s level the defect moves most, up or down. In, Ga and Zn count as bonded to O within 2.65, 2.35 and 2.5 Å, and to H within 2.45, 2.2 and 2.25, and H to O within 1.3. An initial-state shift can have the wrong sign beside a defect: in our first 450 or so defects, r²SCAN's hole added 0.4 to 1.0 eV at a hydroxyl, and took 0.3 to 1.0 eV from a metal with trapped electrons, 0.2 ± 0.1 from a hydride's metal and 0.1 ± 0.2 from an O beside a vacancy. Beside a charged defect that was alone, with no free carriers, the shifts would be roughly 0.2 eV higher for each positive charge and lower for each negative one, which can be 100% of them, and that isn't added. The few drawn atoms leave the zero of the shifts with a hole unsure by about 0.04 eV, or 8% of a shift of 0.5 eV. In five defects' cells, a cutoff of 600 eV or four k-points moved r²SCAN's shifts by at most 0.01 eV, or 2% of their mean size. Between gases, such shifts were within about 5% of those of PySCF with all electrons, though each metal had only two or three gases. No larger cell was tried, and no second code has repeated a film. Against hydroxyls' measured O 1s shifts in eight crystalline hydroxides and oxyhydroxides, r²SCAN's were 14% (0.16 eV) off on average, mostly too small, which passes our bar of 25%. LAK's and HSE06's were 12% off. In amorphous InGaZnO₄, ZnGa₂O₄ and ZnAl₂O₄, seven separations of O 1s from a metal's line, less the same in that metal's own oxide, were 92% (0.23 eV) off in r²SCAN, which misses that bar, though the sources themselves scatter by 0.1 to 0.3 eV. The shifts of metal–metal bonds in GaSe and InSe had the right sign and were 33% too small, but are too few for a test. No shift at a vacancy or a hydride was checked."], "members": [{"member": "cell 1, site 149, In 23 (4 O and 1 H)", "note": "Its form is of a sort that usually isn't the lowest at this charge.", "r²SCAN": -0.45, "LAK": -0.46, "HSE06": -0.53}, {"member": "cell 2, site 110, In 14 (5 O and 1 H)", "note": "Its form leaves a lasting rearrangement of the film. Its form is of a sort that usually isn't the lowest at this charge.", "r²SCAN": -0.28, "LAK": -0.3, "HSE06": -0.28}, {"member": "cell 3, site 135, In 0 (3 O and 1 H)", "note": "Its form is of a sort that usually isn't the lowest at this charge.", "r²SCAN": -0.25, "LAK": -0.3, "HSE06": -0.32}, {"member": "cell 4, site 149, In 11 (4 O and 1 H)", "note": "Its form is of a sort that usually isn't the lowest at this charge.", "r²SCAN": 0.15, "LAK": 0.17, "HSE06": 0.14}, {"member": "cell 4, site 97, In 18 (4 O and 1 H)", "note": "Its form is of a sort that usually isn't the lowest at this charge.", "r²SCAN": -0.36, "LAK": -0.36, "HSE06": -0.42}, {"note": "Its form is of a sort that usually isn't the lowest at this charge. Its form relaxes to another structure in HSE06.", "r²SCAN": 0.03, "LAK": 0.05, "HSE06": 0.02}, {"member": "cell 5, site 161, In 7 (5 O and 1 H)", "note": "Its form is of a sort that usually isn't the lowest at this charge.", "r²SCAN": -0.08, "LAK": -0.05, "HSE06": -0.13}, {"member": "cell 7, site 124, In 12 (4 O and 1 H)", "note": "Its form leaves a lasting rearrangement of the film. Its form is of a sort that usually isn't the lowest at this charge.", "r²SCAN": 0.47, "LAK": 0.56, "HSE06": 0.48}, {"member": "cell 7, site 130, In 10 (4 O and 1 H)", "note": "Its form is of a sort that usually isn't the lowest at this charge.", "r²SCAN": -0.53, "LAK": -0.52, "HSE06": -0.6}, {"member": "cell 7, site 148, In 10 (4 O and 1 H)", "note": "Its form is of a sort that usually isn't the lowest at this charge.", "r²SCAN": -0.59, "LAK": -0.59, "HSE06": -0.68}], "agreement": {"margin": 0.05, "all methods": {"on_each_member's_sign": {"agree": 8, "disagree": 0, "too_close_to_tell": 2}, "on_each_pair's_order": {"agree": 44, "disagree": 0, "too_close_to_tell": 1}}, "LAK against r²SCAN": {"on_each_member's_sign": {"agree": 8, "disagree": 0, "too_close_to_tell": 2}, "on_each_pair's_order": {"agree": 44, "disagree": 0, "too_close_to_tell": 1}, "mean_difference": 0.009, "mean_absolute_difference_as_percent_of_the_mean_size": 7.8, "mean_absolute_difference_in_changes_between_members_as_percent_of_their_mean_size": 10.4}, "HSE06 against r²SCAN": {"on_each_member's_sign": {"agree": 9, "disagree": 0, "too_close_to_tell": 1}, "on_each_pair's_order": {"agree": 44, "disagree": 0, "too_close_to_tell": 1}, "mean_difference": -0.043, "mean_absolute_difference_as_percent_of_the_mean_size": 14.1, "mean_absolute_difference_in_changes_between_members_as_percent_of_their_mean_size": 11.1}}}, {"quantity": "the Zn 2p shift of a metal with a share of the trapped electrons at charge −1 (with two electrons trapped on metals), with the hole, in eV", "methods_and_checks": ["Plane-wave PAW DFT in VASP 6.6.1, with the potentials In_d, Ga_d_GW, Zn, O and H, at 450 eV, in a periodic amorphous cell of about 72 metal atoms, made self-consistent at the one k-point (¼, ¼, ¼). Each run begins with a rough one in PBEsol, which in a charged cell gives a BRMIX warning, as it starts from neutral atoms. Every run is a single point at a structure that r²SCAN relaxed in our DFT code, in a cell that a learned potential had quenched. A defect's structure is a minimum from a search about one site. It needn't be the lowest there, nor its charge the stable one. The cell has one defect for about 100 O, and a uniform background cancels any charge. Its O are matched to the perfect film's by the least movement, which also names any vacant site, and a distance from the defect is from the nearest of that site and its H. r²SCAN and LAK are meta-GGAs, and HSE06 is a screened hybrid. A shift is a core electron's binding energy, as XPS sees it, less its element's mean in the perfect cell. An initial-state shift has no hole, and is that of the depth of r²SCAN's 1s level, for the metals too. A shift with the hole comes from the cost in total energy of taking an electron from one atom's O 1s, In 3d, Ga 2p or Zn 2p shell and out of the cell, while the valence electrons relax, without spin, and the atoms and the other core electrons are held. That cost less the 1s level's depth is set against its mean over eight O, or two atoms of that metal, drawn at random from the perfect cell, and the difference is added to the initial-state shift. A defect's cell is aligned with the perfect one on the levels of the half of the atoms that lie furthest from the defect. The atoms described are any hydroxyl's O, the nearest metal to any H on metal and, where electrons are trapped, the nearby metal or pair of metals whose spheres gain most s electrons in r²SCAN. Beside an H, those must also match the metals that hold the electrons in our DFT code. If that leaves no O or no metal, the most changed one is added, which is that within 4 Å whose 1s level the defect moves most, up or down. In, Ga and Zn count as bonded to O within 2.65, 2.35 and 2.5 Å, and to H within 2.45, 2.2 and 2.25, and H to O within 1.3. An initial-state shift can have the wrong sign beside a defect: in our first 450 or so defects, r²SCAN's hole added 0.4 to 1.0 eV at a hydroxyl, and took 0.3 to 1.0 eV from a metal with trapped electrons, 0.2 ± 0.1 from a hydride's metal and 0.1 ± 0.2 from an O beside a vacancy. Beside a charged defect that was alone, with no free carriers, the shifts would be roughly 0.2 eV higher for each positive charge and lower for each negative one, which can be 100% of them, and that isn't added. The few drawn atoms leave the zero of the shifts with a hole unsure by about 0.04 eV, or 8% of a shift of 0.5 eV. In five defects' cells, a cutoff of 600 eV or four k-points moved r²SCAN's shifts by at most 0.01 eV, or 2% of their mean size. Between gases, such shifts were within about 5% of those of PySCF with all electrons, though each metal had only two or three gases. No larger cell was tried, and no second code has repeated a film. Against hydroxyls' measured O 1s shifts in eight crystalline hydroxides and oxyhydroxides, r²SCAN's were 14% (0.16 eV) off on average, mostly too small, which passes our bar of 25%. LAK's and HSE06's were 12% off. In amorphous InGaZnO₄, ZnGa₂O₄ and ZnAl₂O₄, seven separations of O 1s from a metal's line, less the same in that metal's own oxide, were 92% (0.23 eV) off in r²SCAN, which misses that bar, though the sources themselves scatter by 0.1 to 0.3 eV. The shifts of metal–metal bonds in GaSe and InSe had the right sign and were 33% too small, but are too few for a test. No shift at a vacancy or a hydride was checked."], "members": [{"member": "cell 2, site 110, Zn 66 (3 O)", "note": "Its form is shallow in r²SCAN, and may ionise in a larger cell. Its form leaves a lasting rearrangement of the film. Its form is of a sort that in HSE06 is almost never as stable as charge +1, except in Ga-rich films with no In.", "r²SCAN": 0.03, "LAK": 0.03, "HSE06": -0.04}, {"member": "cell 2, site 127, Zn 57 (2 O)", "note": "Its form is shallow in r²SCAN, and may ionise in a larger cell. Its form lies over another that a wider search found at its site. Its form is of a sort that in HSE06 is almost never as stable as charge +1, except in Ga-rich films with no In.", "r²SCAN": -0.33, "LAK": -0.35, "HSE06": -0.45}, {"member": "cell 2, site 127, Zn 66 (3 O)", "note": "Its form is shallow in r²SCAN, and may ionise in a larger cell. Its form lies over another that a wider search found at its site. Its form is of a sort that in HSE06 is almost never as stable as charge +1, except in Ga-rich films with no In.", "r²SCAN": -0.43, "LAK": -0.44}, {"member": "cell 3, site 92, Zn 58 (3 O)", "note": "Its form is shallow in r²SCAN, and may ionise in a larger cell. Its form lies over another that a wider search found at its site. Its form is of a sort that in HSE06 is almost never as stable as charge +1, except in Ga-rich films with no In.", "r²SCAN": -0.26, "LAK": -0.28, "HSE06": -0.33}, {"member": "cell 3, site 92, from a search of the whole cell, Zn 58 (3 O)", "note": "Its form leaves a lasting rearrangement of the film. Its form is of a sort that in HSE06 is almost never as stable as charge +1, except in Ga-rich films with no In. Its form relaxes to another structure in HSE06.", "r²SCAN": -0.04, "LAK": -0.04, "HSE06": -0.11}, {"member": "cell 5, site 116, Zn 51 (2 O)", "note": "Its form is of a sort that in HSE06 is almost never as stable as charge +1, except in Ga-rich films with no In.", "LAK": 0.18, "HSE06": 0.19}, {"member": "cell 8, site 152, Zn 65 (3 O)", "note": "Its form leaves a lasting rearrangement of the film. Its form is of a sort that in HSE06 is almost never as stable as charge +1, except in Ga-rich films with no In.", "r²SCAN": -0.07, "LAK": -0.11, "HSE06": -0.14}, {"member": "cell 8, site 99, Zn 57 (3 O)", "note": "Its form leaves a lasting rearrangement of the film. Its form is of a sort that in HSE06 is almost never as stable as charge +1, except in Ga-rich films with no In.", "r²SCAN": -0.34, "LAK": -0.38, "HSE06": -0.42}]}, {"quantity": "the Ga 2p shift of the most changed metal within 4 Å at charge +1, with the hole, in eV", "methods_and_checks": ["Plane-wave PAW DFT in VASP 6.6.1, with the potentials In_d, Ga_d_GW, Zn, O and H, at 450 eV, in a periodic amorphous cell of about 72 metal atoms, made self-consistent at the one k-point (¼, ¼, ¼). Each run begins with a rough one in PBEsol, which in a charged cell gives a BRMIX warning, as it starts from neutral atoms. Every run is a single point at a structure that r²SCAN relaxed in our DFT code, in a cell that a learned potential had quenched. A defect's structure is a minimum from a search about one site. It needn't be the lowest there, nor its charge the stable one. The cell has one defect for about 100 O, and a uniform background cancels any charge. Its O are matched to the perfect film's by the least movement, which also names any vacant site, and a distance from the defect is from the nearest of that site and its H. r²SCAN and LAK are meta-GGAs, and HSE06 is a screened hybrid. A shift is a core electron's binding energy, as XPS sees it, less its element's mean in the perfect cell. An initial-state shift has no hole, and is that of the depth of r²SCAN's 1s level, for the metals too. A shift with the hole comes from the cost in total energy of taking an electron from one atom's O 1s, In 3d, Ga 2p or Zn 2p shell and out of the cell, while the valence electrons relax, without spin, and the atoms and the other core electrons are held. That cost less the 1s level's depth is set against its mean over eight O, or two atoms of that metal, drawn at random from the perfect cell, and the difference is added to the initial-state shift. A defect's cell is aligned with the perfect one on the levels of the half of the atoms that lie furthest from the defect. The atoms described are any hydroxyl's O, the nearest metal to any H on metal and, where electrons are trapped, the nearby metal or pair of metals whose spheres gain most s electrons in r²SCAN. Beside an H, those must also match the metals that hold the electrons in our DFT code. If that leaves no O or no metal, the most changed one is added, which is that within 4 Å whose 1s level the defect moves most, up or down. In, Ga and Zn count as bonded to O within 2.65, 2.35 and 2.5 Å, and to H within 2.45, 2.2 and 2.25, and H to O within 1.3. An initial-state shift can have the wrong sign beside a defect: in our first 450 or so defects, r²SCAN's hole added 0.4 to 1.0 eV at a hydroxyl, and took 0.3 to 1.0 eV from a metal with trapped electrons, 0.2 ± 0.1 from a hydride's metal and 0.1 ± 0.2 from an O beside a vacancy. Beside a charged defect that was alone, with no free carriers, the shifts would be roughly 0.2 eV higher for each positive charge and lower for each negative one, which can be 100% of them, and that isn't added. The few drawn atoms leave the zero of the shifts with a hole unsure by about 0.04 eV, or 8% of a shift of 0.5 eV. In five defects' cells, a cutoff of 600 eV or four k-points moved r²SCAN's shifts by at most 0.01 eV, or 2% of their mean size. Between gases, such shifts were within about 5% of those of PySCF with all electrons, though each metal had only two or three gases. No larger cell was tried, and no second code has repeated a film. Against hydroxyls' measured O 1s shifts in eight crystalline hydroxides and oxyhydroxides, r²SCAN's were 14% (0.16 eV) off on average, mostly too small, which passes our bar of 25%. LAK's and HSE06's were 12% off. In amorphous InGaZnO₄, ZnGa₂O₄ and ZnAl₂O₄, seven separations of O 1s from a metal's line, less the same in that metal's own oxide, were 92% (0.23 eV) off in r²SCAN, which misses that bar, though the sources themselves scatter by 0.1 to 0.3 eV. The shifts of metal–metal bonds in GaSe and InSe had the right sign and were 33% too small, but are too few for a test. No shift at a vacancy or a hydride was checked."], "members": [{"member": "cell 3, site 92, Ga 32 (4 O)", "r²SCAN": 0.19, "LAK": 0.2, "HSE06": 0.21}, {"member": "cell 4, site 149, Ga 35 (4 O)", "note": "Its form leaves a lasting rearrangement of the film.", "r²SCAN": -0.09, "LAK": -0.09, "HSE06": -0.11}, {"r²SCAN": 0.55, "LAK": 0.55, "HSE06": 0.54}, {"member": "cell 4, site 78, Ga 33 (4 O)", "r²SCAN": 0.34, "LAK": 0.33, "HSE06": 0.34}, {"member": "cell 5, site 103, Ga 32 (5 O)", "r²SCAN": 0.74, "LAK": 0.82, "HSE06": 0.8}, {"r²SCAN": 0.38, "LAK": 0.38, "HSE06": 0.4}, {"member": "cell 6, site 152, Ga 31 (4 O)", "note": "Its form leaves a lasting rearrangement of the film.", "r²SCAN": -0.32, "LAK": -0.34, "HSE06": -0.3}, {"member": "cell 6, site 84, Ga 47 (4 O)", "note": "Its form leaves a lasting rearrangement of the film.", "r²SCAN": 0.26, "LAK": 0.24, "HSE06": 0.3}, {"member": "cell 7, site 130, Ga 37 (4 O)", "note": "Its form leaves a lasting rearrangement of the film.", "r²SCAN": -0.16, "LAK": -0.17, "HSE06": -0.19}, {"member": "cell 8, site 99, Ga 42 (4 O)", "note": "Its form leaves a lasting rearrangement of the film.", "r²SCAN": 0.96, "LAK": 1.01, "HSE06": 1.01}], "agreement": {"margin": 0.05, "all methods": {"on_each_member's_sign": {"agree": 10, "disagree": 0}, "on_each_pair's_order": {"agree": 42, "disagree": 0, "too_close_to_tell": 3}}, "LAK against r²SCAN": {"on_each_member's_sign": {"agree": 10, "disagree": 0}, "on_each_pair's_order": {"agree": 43, "disagree": 0, "too_close_to_tell": 2}, "mean_difference": 0.008, "mean_absolute_difference_as_percent_of_the_mean_size": 5.0, "mean_absolute_difference_in_changes_between_members_as_percent_of_their_mean_size": 7.0}, "HSE06 against r²SCAN": {"on_each_member's_sign": {"agree": 10, "disagree": 0}, "on_each_pair's_order": {"agree": 43, "disagree": 0, "too_close_to_tell": 2}, "mean_difference": 0.015, "mean_absolute_difference_as_percent_of_the_mean_size": 6.8, "mean_absolute_difference_in_changes_between_members_as_percent_of_their_mean_size": 7.4}}}, {"quantity": "the Ga 2p shift of a metal with a share of the trapped electrons at charge −1 (with two electrons trapped on metals), with the hole, in eV", "methods_and_checks": ["Plane-wave PAW DFT in VASP 6.6.1, with the potentials In_d, Ga_d_GW, Zn, O and H, at 450 eV, in a periodic amorphous cell of about 72 metal atoms, made self-consistent at the one k-point (¼, ¼, ¼). Each run begins with a rough one in PBEsol, which in a charged cell gives a BRMIX warning, as it starts from neutral atoms. Every run is a single point at a structure that r²SCAN relaxed in our DFT code, in a cell that a learned potential had quenched. A defect's structure is a minimum from a search about one site. It needn't be the lowest there, nor its charge the stable one. The cell has one defect for about 100 O, and a uniform background cancels any charge. Its O are matched to the perfect film's by the least movement, which also names any vacant site, and a distance from the defect is from the nearest of that site and its H. r²SCAN and LAK are meta-GGAs, and HSE06 is a screened hybrid. A shift is a core electron's binding energy, as XPS sees it, less its element's mean in the perfect cell. An initial-state shift has no hole, and is that of the depth of r²SCAN's 1s level, for the metals too. A shift with the hole comes from the cost in total energy of taking an electron from one atom's O 1s, In 3d, Ga 2p or Zn 2p shell and out of the cell, while the valence electrons relax, without spin, and the atoms and the other core electrons are held. That cost less the 1s level's depth is set against its mean over eight O, or two atoms of that metal, drawn at random from the perfect cell, and the difference is added to the initial-state shift. A defect's cell is aligned with the perfect one on the levels of the half of the atoms that lie furthest from the defect. The atoms described are any hydroxyl's O, the nearest metal to any H on metal and, where electrons are trapped, the nearby metal or pair of metals whose spheres gain most s electrons in r²SCAN. Beside an H, those must also match the metals that hold the electrons in our DFT code. If that leaves no O or no metal, the most changed one is added, which is that within 4 Å whose 1s level the defect moves most, up or down. In, Ga and Zn count as bonded to O within 2.65, 2.35 and 2.5 Å, and to H within 2.45, 2.2 and 2.25, and H to O within 1.3. An initial-state shift can have the wrong sign beside a defect: in our first 450 or so defects, r²SCAN's hole added 0.4 to 1.0 eV at a hydroxyl, and took 0.3 to 1.0 eV from a metal with trapped electrons, 0.2 ± 0.1 from a hydride's metal and 0.1 ± 0.2 from an O beside a vacancy. Beside a charged defect that was alone, with no free carriers, the shifts would be roughly 0.2 eV higher for each positive charge and lower for each negative one, which can be 100% of them, and that isn't added. The few drawn atoms leave the zero of the shifts with a hole unsure by about 0.04 eV, or 8% of a shift of 0.5 eV. In five defects' cells, a cutoff of 600 eV or four k-points moved r²SCAN's shifts by at most 0.01 eV, or 2% of their mean size. Between gases, such shifts were within about 5% of those of PySCF with all electrons, though each metal had only two or three gases. No larger cell was tried, and no second code has repeated a film. Against hydroxyls' measured O 1s shifts in eight crystalline hydroxides and oxyhydroxides, r²SCAN's were 14% (0.16 eV) off on average, mostly too small, which passes our bar of 25%. LAK's and HSE06's were 12% off. In amorphous InGaZnO₄, ZnGa₂O₄ and ZnAl₂O₄, seven separations of O 1s from a metal's line, less the same in that metal's own oxide, were 92% (0.23 eV) off in r²SCAN, which misses that bar, though the sources themselves scatter by 0.1 to 0.3 eV. The shifts of metal–metal bonds in GaSe and InSe had the right sign and were 33% too small, but are too few for a test. No shift at a vacancy or a hydride was checked."], "members": [{"member": "cell 3, site 92, from a search of the whole cell, Ga 45 (3 O)", "note": "Its form leaves a lasting rearrangement of the film. Its form is of a sort that in HSE06 is almost never as stable as charge +1, except in Ga-rich films with no In. Its form relaxes to another structure in HSE06.", "r²SCAN": -0.9, "LAK": -0.93, "HSE06": -0.96}, {"member": "cell 4, site 78, Ga 38 (3 O)", "note": "Its form leaves a lasting rearrangement of the film. Its form is of a sort that in HSE06 is almost never as stable as charge +1, except in Ga-rich films with no In.", "r²SCAN": -0.53, "LAK": -0.56, "HSE06": -0.61}, {"member": "cell 4, site 78, Ga 46 (3 O)", "note": "Its form leaves a lasting rearrangement of the film. Its form is of a sort that in HSE06 is almost never as stable as charge +1, except in Ga-rich films with no In.", "r²SCAN": -0.52, "LAK": -0.55, "HSE06": -0.59}, {"member": "cell 5, site 103, Ga 36 (3 O)", "note": "Its form is shallow in r²SCAN, and may ionise in a larger cell. Its form is of a sort that in HSE06 is almost never as stable as charge +1, except in Ga-rich films with no In.", "r²SCAN": -0.95, "LAK": -0.99}, {"member": "cell 6, site 164, Ga 33 (3 O)", "note": "Its form is shallow in r²SCAN, and may ionise in a larger cell. Its form leaves a lasting rearrangement of the film. Its form is of a sort that in HSE06 is almost never as stable as charge +1, except in Ga-rich films with no In.", "r²SCAN": -0.62, "LAK": -0.68, "HSE06": -0.67}, {"member": "cell 7, site 124, Ga 29 (3 O)", "note": "Its form leaves a lasting rearrangement of the film. Its form lies over another that a wider search found at its site. Its form is of a sort that in HSE06 is almost never as stable as charge +1, except in Ga-rich films with no In.", "HSE06": -1.18}]}]}